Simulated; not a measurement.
{"material": "Tl in Co at 700 K", "family": "solutes at the grain boundaries of liners, plugs and other chip metals", "design": {"metal": "Co", "solute": "Tl", "kelvin": 700}, "subject": "A solute's segregation to high-angle grain boundaries of a metal", "method": "The DFT code: r²SCAN with PAW at 420 eV and Gaussian smearing of 0.2 eV, extrapolated to none, with spin where the host is Co, and a starting spin on solutes that may keep one. One solute lies in a crystal of 96 to 128 atoms, or at one of three high-angle boundaries in a periodic bicrystal of 80 to 112. The learned potential PET-OMat (or PET-MAD, for Ti, and for O and F in Co, Mo and W) picks up to four sites at each, and DFT relaxes them. The boundaries' widths, the harmonic vibrations and the thermal expansion come from such a potential. White and Coghlan's isotherm combines the sites. Each energy is corrected, from DFT's stress, for the strain that the cell would release if the grain could swell or the boundary widen. The boundary's stiffness is the potential's.", "check_against_measurements": {"summary": "No usable free energy of one solute was found measured in any of these metals, so the checks are on others. On fourteen pairs in Cu, Ni, Al, Pt and Nb, the change between two solutes was 0.28 eV off, against 0.46 for predicting no change, and on ten in Fe it was 0.55 against 0.35, mostly since P and S were 1.1 and 0.7 eV too strong, with nearly every large change in the right direction. The measured values were about 0.6 of ours, so the error grows with the strength. Four pairs in hcp metals were checked, which is too few for a verdict. Ca and Y in Mg (−0.37 and −0.25 eV) were near the −0.32 and −0.27 that we derived from single boundaries' profiles (Mouhib 2024, whose own value from the peak is about −0.16, and Robson 2016). Co and Cr in Zr were too strong by 1.2 and 0.5 eV, against tracer diffusion's −0.07 and 0 (Corvalán Moya 2007), and the cause is unchecked. In an as-grown Ru film, which needn't be at equilibrium, one impurity that segregates in our calculation wasn't enriched at the boundaries (Wang and co-workers). Nothing checks the deepest site or the added volume, and the clean boundaries' energies, which the reports print, failed a check against hot metals, by threefold in W and Mo.", "properties": {"free energy of segregation to the boundaries": {"bar": "unchecked", "least_change_taken_as_resolved": "0.7 eV"}}, "failed": {"a clean boundary's energy": "an error in a change of 0.60 in the logarithm, against a bar of 0.30 and 0.50 for predicting no change"}}, "limits": "Three ordered boundaries stand for a polycrystal's. The sites fill independently, so solutes neither attract nor repel one another, beyond their own images 5 to 10 Å away. Whether the solute would dissolve or precipitate isn't tested. A site is set aside if the boundary rebuilds around it and stays so without the solute. In the small cell one grain can slide about 1 Å towards a solute. Such sites are kept, and their number is rough. A solute with no preference comes out near −0.05 eV, since the sites that are counted can make several monolayers. The boundaries in Ti, hcp Co and Au include twins or other boundaries of low energy, since some that are more general rebuild in the potential. r²SCAN in the DFT code gives hcp Co a fault of −75 mJ/m², against a measured 27 (Korner 1983), and magnetises Pd, which is held nonmagnetic here. The causes are unchecked. A solute with spin starts from one state in each cell, and no lower one is sought. In test cells of non-magnetic metals, of which only Cu's had a grain boundary, other starts lowered none by more than 0.13 eV, except Co in Au (0.7 eV). At the twist boundaries of Ti and hcp Co, the k-mesh lacks some of the cell's symmetry along its long axis, which the DFT code may warn of. The effect wasn't measured.", "values": [{"property": "volume that one dissolved atom adds", "value": 10.81, "unit": "Å³"}, {"property": "free energy of segregation to the boundaries", "value": -1.105, "unit": "eV"}, {"property": "segregation energy at the deepest site that was calculated", "value": -1.479, "unit": "eV"}], "free_energy_of_segregation_eV_by_kelvin": {"400": -1.082, "500": -1.097, "600": -1.105, "700": -1.105, "800": -1.102, "900": -1.098}, "report": "Co is fcc here, with a = 3.514 Å and a bulk modulus of 210 GPa, and is ferromagnetic, with 1.95 µB an atom.\nIn the grain, Tl (in place of one Co, 12 neighbours at 2.60 Å and the next at 3.51) changes the volume by +10.81 Å³, or +100% of one Co atom's. The learned potential PET-OMat relaxed that cell, and r²SCAN relaxed it further.\nThe energy to move one Tl from the grain to each site, without vibrations, so that a negative one attracts it. The learned potential PET-OMat picked and first relaxed these sites, and r²SCAN in the DFT code relaxed them further wherever its forces asked for that. A site's number names a place in that clean boundary, and is the same for every solute in this metal. Its count can take in other sites that are nearly alike.\n  Σ5(210) tilt, clean 1.48 J/m² at 0 K:\n    -1.40 eV, counted as 7.2 sites/nm² (in place of one Co, 0.0 Å from site 3, 12 neighbours at 2.68–2.70 Å and the next at 3.50)\n    -1.00 eV, counted as 14.5 sites/nm² (in place of one Co, 0.4 Å from site 2, 12 neighbours at 2.57–3.01 Å and the next at 3.22)\n  Σ5(310) tilt, clean 1.42 J/m² at 0 K:\n    -1.48 eV, counted as 5.1 sites/nm² (in place of one Co, 0.1 Å from site 2, 14 neighbours at 2.66–2.85 Å and the next at 3.52)\n  Σ5(100) twist, clean 1.22 J/m² at 0 K:\n    -1.04 eV, counted as 6.5 sites/nm² (in place of one Co, with the grains slid, 12 neighbours at 2.64–2.71 Å and the next at 3.40)\nTo the three boundaries together, at 700 K and a quarter of a monolayer, the free energy of segregation is -1.10 eV. It would be -1.09 without the vibrations and thermal expansion, which are the learned potential's, on the structures that it relaxed.", "cells": [{"cell": "clean grain", "dft_version": "0.2.0", "k_mesh": [6, 6, 6], "energy_eV": -554207.6411889852, "stress_GPa": [[0.1289, 0.0, -0.0], [0.0, 0.1289, 0.0], [-0.0, 0.0, 0.1289]], "total_site_moment_bohr_magnetons": 210.28, "start_made_by": "the ideal lattice", "start_angstrom": {"symbols": ["Co", "Co", "Co", "Co", "Co", "Co", "Co", "Co", "Co", "Co", "Co", "Co", "Co", "Co", "Co", "Co", "Co", "Co", "Co", "Co", "Co", "Co", "Co", "Co", "Co", "Co", "Co", "Co", "Co", "Co", "Co", "Co", "Co", "Co", "Co", "Co", "Co", "Co", "Co", "Co", "Co", "Co", "Co", "Co", "Co", "Co", "Co", "Co", "Co", "Co", "Co", "Co", "Co", "Co", "Co", "Co", "Co", "Co", "Co", "Co", "Co", "Co", "Co", "Co", "Co", "Co", "Co", "Co", "Co", "Co", "Co", "Co", "Co", "Co", "Co", "Co", "Co", "Co", "Co", "Co", "Co", "Co", "Co", "Co", "Co", "Co", "Co", "Co", "Co", "Co", "Co", "Co", "Co", "Co", "Co", "Co", "Co", "Co", "Co", "Co", "Co", "Co", "Co", "Co", "Co", "Co", "Co", "Co"], "cell": [[10.5414, 0.0, 0.0], [0.0, 10.5414, 0.0], [0.0, 0.0, 10.5414]], "positions": [[0.0, 0.0, 0.0], [0.0, 1.7569, 1.7569], [1.7569, 0.0, 1.7569], [1.7569, 1.7569, 0.0], [0.0, 0.0, 3.5138], [0.0, 1.7569, 5.2707], [1.7569, 0.0, 5.2707], [1.7569, 1.7569, 3.5138], [0.0, 0.0, 7.0276], [0.0, 1.7569, 8.7845], [1.7569, 0.0, 8.7845], [1.7569, 1.7569, 7.0276], [0.0, 3.5138, 0.0], [0.0, 5.2707, 1.7569], [1.7569, 3.5138, 1.7569], [1.7569, 5.2707, 0.0], [0.0, 3.5138, 3.5138], [0.0, 5.2707, 5.2707], [1.7569, 3.5138, 5.2707], [1.7569, 5.2707, 3.5138], [0.0, 3.5138, 7.0276], [0.0, 5.2707, 8.7845], [1.7569, 3.5138, 8.7845], [1.7569, 5.2707, 7.0276], [0.0, 7.0276, 0.0], [0.0, 8.7845, 1.7569], [1.7569, 7.0276, 1.7569], [1.7569, 8.7845, 0.0], [0.0, 7.0276, 3.5138], [0.0, 8.7845, 5.2707], [1.7569, 7.0276, 5.2707], [1.7569, 8.7845, 3.5138], [0.0, 7.0276, 7.0276], [0.0, 8.7845, 8.7845], [1.7569, 7.0276, 8.7845], [1.7569, 8.7845, 7.0276], [3.5138, 0.0, 0.0], [3.5138, 1.7569, 1.7569], [5.2707, 0.0, 1.7569], [5.2707, 1.7569, 0.0], [3.5138, 0.0, 3.5138], [3.5138, 1.7569, 5.2707], [5.2707, 0.0, 5.2707], [5.2707, 1.7569, 3.5138], [3.5138, 0.0, 7.0276], [3.5138, 1.7569, 8.7845], [5.2707, 0.0, 8.7845], [5.2707, 1.7569, 7.0276], [3.5138, 3.5138, 0.0], [3.5138, 5.2707, 1.7569], [5.2707, 3.5138, 1.7569], [5.2707, 5.2707, 0.0], [3.5138, 3.5138, 3.5138], [3.5138, 5.2707, 5.2707], [5.2707, 3.5138, 5.2707], [5.2707, 5.2707, 3.5138], [3.5138, 3.5138, 7.0276], [3.5138, 5.2707, 8.7845], [5.2707, 3.5138, 8.7845], [5.2707, 5.2707, 7.0276], [3.5138, 7.0276, 0.0], [3.5138, 8.7845, 1.7569], [5.2707, 7.0276, 1.7569], [5.2707, 8.7845, 0.0], [3.5138, 7.0276, 3.5138], [3.5138, 8.7845, 5.2707], [5.2707, 7.0276, 5.2707], [5.2707, 8.7845, 3.5138], [3.5138, 7.0276, 7.0276], [3.5138, 8.7845, 8.7845], [5.2707, 7.0276, 8.7845], [5.2707, 8.7845, 7.0276], [7.0276, 0.0, 0.0], [7.0276, 1.7569, 1.7569], [8.7845, 0.0, 1.7569], [8.7845, 1.7569, 0.0], [7.0276, 0.0, 3.5138], [7.0276, 1.7569, 5.2707], [8.7845, 0.0, 5.2707], [8.7845, 1.7569, 3.5138], [7.0276, 0.0, 7.0276], [7.0276, 1.7569, 8.7845], [8.7845, 0.0, 8.7845], [8.7845, 1.7569, 7.0276], [7.0276, 3.5138, 0.0], [7.0276, 5.2707, 1.7569], [8.7845, 3.5138, 1.7569], [8.7845, 5.2707, 0.0], [7.0276, 3.5138, 3.5138], [7.0276, 5.2707, 5.2707], [8.7845, 3.5138, 5.2707], [8.7845, 5.2707, 3.5138], [7.0276, 3.5138, 7.0276], [7.0276, 5.2707, 8.7845], [8.7845, 3.5138, 8.7845], [8.7845, 5.2707, 7.0276], [7.0276, 7.0276, 0.0], [7.0276, 8.7845, 1.7569], [8.7845, 7.0276, 1.7569], [8.7845, 8.7845, 0.0], [7.0276, 7.0276, 3.5138], [7.0276, 8.7845, 5.2707], [8.7845, 7.0276, 5.2707], [8.7845, 8.7845, 3.5138], [7.0276, 7.0276, 7.0276], [7.0276, 8.7845, 8.7845], [8.7845, 7.0276, 8.7845], [8.7845, 8.7845, 7.0276]]}, "relaxed_by_dft_angstrom": {"symbols": ["Co", "Co", "Co", "Co", "Co", "Co", "Co", "Co", "Co", "Co", "Co", "Co", "Co", "Co", "Co", "Co", "Co", "Co", "Co", "Co", "Co", "Co", "Co", "Co", "Co", "Co", "Co", "Co", "Co", "Co", "Co", "Co", "Co", "Co", "Co", "Co", "Co", "Co", "Co", "Co", "Co", "Co", "Co", "Co", "Co", "Co", "Co", "Co", "Co", "Co", "Co", "Co", "Co", "Co", "Co", "Co", "Co", "Co", "Co", "Co", "Co", "Co", "Co", "Co", "Co", "Co", "Co", "Co", "Co", "Co", "Co", "Co", "Co", "Co", "Co", "Co", "Co", "Co", "Co", "Co", "Co", "Co", "Co", "Co", "Co", "Co", "Co", "Co", "Co", "Co", "Co", "Co", "Co", "Co", "Co", "Co", "Co", "Co", "Co", "Co", "Co", "Co", "Co", "Co", "Co", "Co", "Co", "Co"], "cell": [[10.5414, 0.0, 0.0], [0.0, 10.5414, 0.0], [0.0, 0.0, 10.5414]], "positions": [[0.0, 0.0, 0.0], [0.0, 1.7569, 1.7569], [1.7569, 0.0, 1.7569], [1.7569, 1.7569, 0.0], [0.0, 0.0, 3.5138], [0.0, 1.7569, 5.2707], [1.7569, 0.0, 5.2707], [1.7569, 1.7569, 3.5138], [0.0, 0.0, 7.0276], [0.0, 1.7569, 8.7845], [1.7569, 0.0, 8.7845], [1.7569, 1.7569, 7.0276], [0.0, 3.5138, 0.0], [0.0, 5.2707, 1.7569], [1.7569, 3.5138, 1.7569], [1.7569, 5.2707, 0.0], [0.0, 3.5138, 3.5138], [0.0, 5.2707, 5.2707], [1.7569, 3.5138, 5.2707], [1.7569, 5.2707, 3.5138], [0.0, 3.5138, 7.0276], [0.0, 5.2707, 8.7845], [1.7569, 3.5138, 8.7845], [1.7569, 5.2707, 7.0276], [0.0, 7.0276, 0.0], [0.0, 8.7845, 1.7569], [1.7569, 7.0276, 1.7569], [1.7569, 8.7845, 0.0], [0.0, 7.0276, 3.5138], [0.0, 8.7845, 5.2707], [1.7569, 7.0276, 5.2707], [1.7569, 8.7845, 3.5138], [0.0, 7.0276, 7.0276], [0.0, 8.7845, 8.7845], [1.7569, 7.0276, 8.7845], [1.7569, 8.7845, 7.0276], [3.5138, 0.0, 0.0], [3.5138, 1.7569, 1.7569], [5.2707, 0.0, 1.7569], [5.2707, 1.7569, 0.0], [3.5138, 0.0, 3.5138], [3.5138, 1.7569, 5.2707], [5.2707, 0.0, 5.2707], [5.2707, 1.7569, 3.5138], [3.5138, 0.0, 7.0276], [3.5138, 1.7569, 8.7845], [5.2707, 0.0, 8.7845], [5.2707, 1.7569, 7.0276], [3.5138, 3.5138, 0.0], [3.5138, 5.2707, 1.7569], [5.2707, 3.5138, 1.7569], [5.2707, 5.2707, 0.0], [3.5138, 3.5138, 3.5138], [3.5138, 5.2707, 5.2707], [5.2707, 3.5138, 5.2707], [5.2707, 5.2707, 3.5138], [3.5138, 3.5138, 7.0276], [3.5138, 5.2707, 8.7845], [5.2707, 3.5138, 8.7845], [5.2707, 5.2707, 7.0276], [3.5138, 7.0276, 0.0], [3.5138, 8.7845, 1.7569], [5.2707, 7.0276, 1.7569], [5.2707, 8.7845, 0.0], [3.5138, 7.0276, 3.5138], [3.5138, 8.7845, 5.2707], [5.2707, 7.0276, 5.2707], [5.2707, 8.7845, 3.5138], [3.5138, 7.0276, 7.0276], [3.5138, 8.7845, 8.7845], [5.2707, 7.0276, 8.7845], [5.2707, 8.7845, 7.0276], [7.0276, 0.0, 0.0], [7.0276, 1.7569, 1.7569], [8.7845, 0.0, 1.7569], [8.7845, 1.7569, 0.0], [7.0276, 0.0, 3.5138], [7.0276, 1.7569, 5.2707], [8.7845, 0.0, 5.2707], [8.7845, 1.7569, 3.5138], [7.0276, 0.0, 7.0276], [7.0276, 1.7569, 8.7845], [8.7845, 0.0, 8.7845], [8.7845, 1.7569, 7.0276], [7.0276, 3.5138, 0.0], [7.0276, 5.2707, 1.7569], [8.7845, 3.5138, 1.7569], [8.7845, 5.2707, 0.0], [7.0276, 3.5138, 3.5138], [7.0276, 5.2707, 5.2707], [8.7845, 3.5138, 5.2707], [8.7845, 5.2707, 3.5138], [7.0276, 3.5138, 7.0276], [7.0276, 5.2707, 8.7845], [8.7845, 3.5138, 8.7845], [8.7845, 5.2707, 7.0276], [7.0276, 7.0276, 0.0], [7.0276, 8.7845, 1.7569], [8.7845, 7.0276, 1.7569], [8.7845, 8.7845, 0.0], [7.0276, 7.0276, 3.5138], [7.0276, 8.7845, 5.2707], [8.7845, 7.0276, 5.2707], [8.7845, 8.7845, 3.5138], [7.0276, 7.0276, 7.0276], [7.0276, 8.7845, 8.7845], [8.7845, 7.0276, 8.7845], [8.7845, 8.7845, 7.0276]]}}, {"cell": "grain with one Tl", "site": "in place of one Co, 12 neighbours at 2.60 Å and the next at 3.51", "energy_from_the_grain_eV": 0.0, "dft_version": "0.2.0", "k_mesh": [6, 6, 6], "energy_eV": -560532.0484819193, "stress_GPa": [[-1.8082, -0.0, -0.0], [-0.0, -1.8082, 0.0], [-0.0, 0.0, -1.8082]], "total_site_moment_bohr_magnetons": 207.42, "start_made_by": "relaxation in the learned potential PET-OMat", "start_angstrom": {"symbols": ["Tl", "Co", "Co", "Co", "Co", "Co", "Co", "Co", "Co", "Co", "Co", "Co", "Co", "Co", "Co", "Co", "Co", "Co", "Co", "Co", "Co", "Co", "Co", "Co", "Co", "Co", "Co", "Co", "Co", "Co", "Co", "Co", "Co", "Co", "Co", "Co", "Co", "Co", "Co", "Co", "Co", "Co", "Co", "Co", "Co", "Co", "Co", "Co", "Co", "Co", "Co", "Co", "Co", "Co", "Co", "Co", "Co", "Co", "Co", "Co", "Co", "Co", "Co", "Co", "Co", "Co", "Co", "Co", "Co", "Co", "Co", "Co", "Co", "Co", "Co", "Co", "Co", "Co", "Co", "Co", "Co", "Co", "Co", "Co", "Co", "Co", "Co", "Co", "Co", "Co", "Co", "Co", "Co", "Co", "Co", "Co", "Co", "Co", "Co", "Co", "Co", "Co", "Co", "Co", "Co", "Co", "Co", "Co"], "cell": [[10.5414, 0.0, 0.0], [0.0, 10.5414, 0.0], [0.0, 0.0, 10.5414]], "positions": [[0.001141, 0.002503, 0.005775], [0.001141, 1.858192, 1.861464], [1.85683, 0.002503, 1.861464], [1.85683, 1.858192, 0.005775], [0.001141, 0.002503, 3.508889], [0.001141, 1.757456, 5.276475], [1.756094, 0.002503, 5.276475], [1.770297, 1.771659, 3.534587], [0.001141, 0.002503, 7.044061], [0.001141, 1.858192, 8.691486], [1.85683, 0.002503, 8.691486], [1.770297, 1.771659, 7.018363], [0.001141, 3.505617, 0.005775], [0.001141, 5.273203, 1.760728], [1.770297, 3.531315, 1.774931], [1.756094, 5.273203, 0.005775], [0.001141, 3.534166, 3.537438], [0.001141, 5.273203, 5.276475], [1.763939, 3.525625, 5.276475], [1.763939, 5.273203, 3.528897], [0.001141, 3.534166, 7.015512], [0.001141, 5.273203, 8.792222], [1.770297, 3.531315, 8.778019], [1.763939, 5.273203, 7.024053], [0.001141, 7.040789, 0.005775], [0.001141, 8.688214, 1.861464], [1.770297, 7.015091, 1.774931], [1.85683, 8.688214, 0.005775], [0.001141, 7.01224, 3.537438], [0.001141, 8.78895, 5.276475], [1.763939, 7.020781, 5.276475], [1.770297, 8.774747, 3.534587], [0.001141, 7.01224, 7.015512], [0.001141, 8.688214, 8.691486], [1.770297, 7.015091, 8.778019], [1.770297, 8.774747, 7.018363], [3.504255, 0.002503, 0.005775], [3.529953, 1.771659, 1.774931], [5.271841, 0.002503, 1.760728], [5.271841, 1.757456, 0.005775], [3.532804, 0.002503, 3.537438], [3.524263, 1.765301, 5.276475], [5.271841, 0.002503, 5.276475], [5.271841, 1.765301, 3.528897], [3.532804, 0.002503, 7.015512], [3.529953, 1.771659, 8.778019], [5.271841, 0.002503, 8.792222], [5.271841, 1.765301, 7.024053], [3.532804, 3.534166, 0.005775], [3.524263, 5.273203, 1.768573], [5.271841, 3.525625, 1.768573], [5.271841, 5.273203, 0.005775], [3.521702, 3.523064, 3.526336], [3.518922, 5.273203, 5.276475], [5.271841, 3.520284, 5.276475], [5.271841, 5.273203, 3.523556], [3.521702, 3.523064, 7.026614], [3.524263, 5.273203, 8.784377], [5.271841, 3.525625, 8.784377], [5.271841, 5.273203, 7.029394], [3.532804, 7.01224, 0.005775], [3.529953, 8.774747, 1.774931], [5.271841, 7.020781, 1.768573], [5.271841, 8.78895, 0.005775], [3.521702, 7.023342, 3.526336], [3.524263, 8.781105, 5.276475], [5.271841, 7.026122, 5.276475], [5.271841, 8.781105, 3.528897], [3.521702, 7.023342, 7.026614], [3.529953, 8.774747, 8.778019], [5.271841, 7.020781, 8.784377], [5.271841, 8.781105, 7.024053], [7.039428, 0.002503, 0.005775], [7.013729, 1.771659, 1.774931], [8.686852, 0.002503, 1.861464], [8.686852, 1.858192, 0.005775], [7.010878, 0.002503, 3.537438], [7.019419, 1.765301, 5.276475], [8.787588, 0.002503, 5.276475], [8.773385, 1.771659, 3.534587], [7.010878, 0.002503, 7.015512], [7.013729, 1.771659, 8.778019], [8.686852, 0.002503, 8.691486], [8.773385, 1.771659, 7.018363], [7.010878, 3.534166, 0.005775], [7.019419, 5.273203, 1.768573], [8.773385, 3.531315, 1.774931], [8.787588, 5.273203, 0.005775], [7.02198, 3.523064, 3.526336], [7.02476, 5.273203, 5.276475], [8.779743, 3.525625, 5.276475], [8.779743, 5.273203, 3.528897], [7.02198, 3.523064, 7.026614], [7.019419, 5.273203, 8.784377], [8.773385, 3.531315, 8.778019], [8.779743, 5.273203, 7.024053], [7.010878, 7.01224, 0.005775], [7.013729, 8.774747, 1.774931], [8.773385, 7.015091, 1.774931], [8.686852, 8.688214, 0.005775], [7.02198, 7.023342, 3.526336], [7.019419, 8.781105, 5.276475], [8.779743, 7.020781, 5.276475], [8.773385, 8.774747, 3.534587], [7.02198, 7.023342, 7.026614], [7.013729, 8.774747, 8.778019], [8.773385, 7.015091, 8.778019], [8.773385, 8.774747, 7.018363]]}, "relaxed_by_dft_angstrom": {"symbols": ["Tl", "Co", "Co", "Co", "Co", "Co", "Co", "Co", "Co", "Co", "Co", "Co", "Co", "Co", "Co", "Co", "Co", "Co", "Co", "Co", "Co", "Co", "Co", "Co", "Co", "Co", "Co", "Co", "Co", "Co", "Co", "Co", "Co", "Co", "Co", "Co", "Co", "Co", "Co", "Co", "Co", "Co", "Co", "Co", "Co", "Co", "Co", "Co", "Co", "Co", "Co", "Co", "Co", "Co", "Co", "Co", "Co", "Co", "Co", "Co", "Co", "Co", "Co", "Co", "Co", "Co", "Co", "Co", "Co", "Co", "Co", "Co", "Co", "Co", "Co", "Co", "Co", "Co", "Co", "Co", "Co", "Co", "Co", "Co", "Co", "Co", "Co", "Co", "Co", "Co", "Co", "Co", "Co", "Co", "Co", "Co", "Co", "Co", "Co", "Co", "Co", "Co", "Co", "Co", "Co", "Co", "Co", "Co"], "cell": [[10.5414, 0.0, 0.0], [0.0, 10.5414, 0.0], [0.0, 0.0, 10.5414]], "positions": [[0.001141, 0.002503, 0.005775], [0.001141, 1.844128, 1.8474], [1.842766, 0.002503, 1.8474], [1.842766, 1.844128, 0.005775], [0.001141, 0.002503, 3.51817], [0.001141, 1.761993, 5.276475], [1.760631, 0.002503, 5.276475], [1.772763, 1.774125, 3.535534], [0.001141, 0.002503, 7.03478], [0.001141, 1.844128, 8.70555], [1.842766, 0.002503, 8.70555], [1.772763, 1.774125, 7.017416], [0.001141, 3.514898, 0.005775], [0.001141, 5.273203, 1.765265], [1.772763, 3.532262, 1.777397], [1.760631, 5.273203, 0.005775], [0.001141, 3.532916, 3.536188], [0.001141, 5.273203, 5.276475], [1.76469, 3.525482, 5.276475], [1.76469, 5.273203, 3.528754], [0.001141, 3.532916, 7.016762], [0.001141, 5.273203, 8.787685], [1.772763, 3.532262, 8.775553], [1.76469, 5.273203, 7.024196], [0.001141, 7.031508, 0.005775], [0.001141, 8.702278, 1.8474], [1.772763, 7.014144, 1.777397], [1.842766, 8.702278, 0.005775], [0.001141, 7.01349, 3.536188], [0.001141, 8.784413, 5.276475], [1.76469, 7.020924, 5.276475], [1.772763, 8.772281, 3.535534], [0.001141, 7.01349, 7.016762], [0.001141, 8.702278, 8.70555], [1.772763, 7.014144, 8.775553], [1.772763, 8.772281, 7.017416], [3.513536, 0.002503, 0.005775], [3.5309, 1.774125, 1.777397], [5.271841, 0.002503, 1.765265], [5.271841, 1.761993, 0.005775], [3.531554, 0.002503, 3.536188], [3.52412, 1.766052, 5.276475], [5.271841, 0.002503, 5.276475], [5.271841, 1.766052, 3.528754], [3.531554, 0.002503, 7.016762], [3.5309, 1.774125, 8.775553], [5.271841, 0.002503, 8.787685], [5.271841, 1.766052, 7.024196], [3.531554, 3.532916, 0.005775], [3.52412, 5.273203, 1.769324], [5.271841, 3.525482, 1.769324], [5.271841, 5.273203, 0.005775], [3.521905, 3.523267, 3.526539], [3.519993, 5.273203, 5.276475], [5.271841, 3.521355, 5.276475], [5.271841, 5.273203, 3.524627], [3.521905, 3.523267, 7.026411], [3.52412, 5.273203, 8.783626], [5.271841, 3.525482, 8.783626], [5.271841, 5.273203, 7.028323], [3.531554, 7.01349, 0.005775], [3.5309, 8.772281, 1.777397], [5.271841, 7.020924, 1.769324], [5.271841, 8.784413, 0.005775], [3.521905, 7.023139, 3.526539], [3.52412, 8.780354, 5.276475], [5.271841, 7.025051, 5.276475], [5.271841, 8.780354, 3.528754], [3.521905, 7.023139, 7.026411], [3.5309, 8.772281, 8.775553], [5.271841, 7.020924, 8.783626], [5.271841, 8.780354, 7.024196], [7.030146, 0.002503, 0.005775], [7.012782, 1.774125, 1.777397], [8.700916, 0.002503, 1.8474], [8.700916, 1.844128, 0.005775], [7.012128, 0.002503, 3.536188], [7.019562, 1.766052, 5.276475], [8.783051, 0.002503, 5.276475], [8.770919, 1.774125, 3.535534], [7.012128, 0.002503, 7.016762], [7.012782, 1.774125, 8.775553], [8.700916, 0.002503, 8.70555], [8.770919, 1.774125, 7.017416], [7.012128, 3.532916, 0.005775], [7.019562, 5.273203, 1.769324], [8.770919, 3.532262, 1.777397], [8.783051, 5.273203, 0.005775], [7.021777, 3.523267, 3.526539], [7.023689, 5.273203, 5.276475], [8.778992, 3.525482, 5.276475], [8.778992, 5.273203, 3.528754], [7.021777, 3.523267, 7.026411], [7.019562, 5.273203, 8.783626], [8.770919, 3.532262, 8.775553], [8.778992, 5.273203, 7.024196], [7.012128, 7.01349, 0.005775], [7.012782, 8.772281, 1.777397], [8.770919, 7.014144, 1.777397], [8.700916, 8.702278, 0.005775], [7.021777, 7.023139, 3.526539], [7.019562, 8.780354, 5.276475], [8.778992, 7.020924, 5.276475], [8.770919, 8.772281, 3.535534], [7.021777, 7.023139, 7.026411], [7.012782, 8.772281, 8.775553], [8.770919, 7.014144, 8.775553], [8.770919, 8.772281, 7.017416]]}}, {"cell": "clean Σ5(210) tilt boundary", "dft_version": "0.2.0", "k_mesh": [5, 4, 2], "energy_eV": -451566.4246210194, "stress_GPa": [[1.6314, -0.0106, 0.0351], [-0.0106, 3.216, 0.0229], [0.0351, 0.0229, 0.1059]], "total_site_moment_bohr_magnetons": 171.86, "start_made_by": "relaxation in the learned potential PET-OMat", "start_angstrom": {"symbols": ["Co", "Co", "Co", "Co", "Co", "Co", "Co", "Co", "Co", "Co", "Co", "Co", "Co", "Co", "Co", "Co", "Co", "Co", "Co", "Co", "Co", "Co", "Co", "Co", "Co", "Co", "Co", "Co", "Co", "Co", "Co", "Co", "Co", "Co", "Co", "Co", "Co", "Co", "Co", "Co", "Co", "Co", "Co", "Co", "Co", "Co", "Co", "Co", "Co", "Co", "Co", "Co", "Co", "Co", "Co", "Co", "Co", "Co", "Co", "Co", "Co", "Co", "Co", "Co", "Co", "Co", "Co", "Co", "Co", "Co", "Co", "Co", "Co", "Co", "Co", "Co", "Co", "Co", "Co", "Co", "Co", "Co", "Co", "Co", "Co", "Co", "Co", "Co"], "cell": [[7.0276, 0.0, 0.0], [0.0, 7.857096, -0.0], [-1.7569, -0.78571, 17.805987]], "positions": [[1.753147, 3.133728, 14.070207], [3.510207, 4.693011, 14.590036], [1.753363, 6.259583, 15.442981], [1.753302, 3.944539, 16.295298], [3.510115, 5.486709, 17.005949], [5.267083, -0.78548, 17.817278], [1.753352, 1.585137, 0.82262], [3.510165, 3.127307, 1.533271], [3.510104, 0.812263, 2.385587], [1.75326, 2.378835, 3.238532], [3.510319, 3.938118, 3.758361], [1.752694, 5.520577, 12.975297], [1.753119, 3.137698, 11.877654], [3.509909, 4.696283, 11.354159], [3.509965, 2.325697, 10.513047], [1.753144, 3.947771, 9.649158], [1.753283, 1.571649, 8.914284], [3.510322, 3.124075, 8.17941], [1.753502, 4.74615, 7.315522], [1.753558, 2.375563, 6.474409], [3.510348, 3.934149, 5.950914], [3.510773, 1.551269, 4.853271], [3.510047, 7.062276, 14.070207], [5.267107, 0.764463, 14.590036], [3.510263, 2.331036, 15.442981], [3.510202, 0.015991, 16.295298], [5.267015, 1.558161, 17.005949], [-0.003617, 3.143068, 17.817278], [3.510252, 5.513685, 0.82262], [5.267065, 7.055855, 1.533271], [5.267004, 4.740811, 2.385587], [3.51016, 6.307383, 3.238532], [5.267219, 0.00957, 3.758361], [3.509594, 1.59203, 12.975297], [3.510019, 7.066245, 11.877654], [5.266809, 0.767735, 11.354159], [5.266865, 6.254244, 10.513047], [3.510044, 0.019223, 9.649158], [3.510183, 5.500197, 8.914284], [5.267222, 7.052623, 8.17941], [3.510402, 0.817602, 7.315522], [3.510458, 6.304111, 6.474409], [5.267248, 0.005601, 5.950914], [5.267673, 5.479817, 4.853271], [5.266947, 3.133728, 14.070207], [-0.003593, 4.693011, 14.590036], [5.267163, 6.259583, 15.442981], [5.267102, 3.944539, 16.295298], [-0.003685, 5.486709, 17.005949], [1.753283, -0.78548, 17.817278], [5.267152, 1.585137, 0.82262], [-0.003635, 3.127307, 1.533271], [-0.003696, 0.812263, 2.385587], [5.26706, 2.378835, 3.238532], [-0.003481, 3.938118, 3.758361], [5.266494, 5.520577, 12.975297], [5.266919, 3.137698, 11.877654], [-0.003891, 4.696283, 11.354159], [-0.003835, 2.325697, 10.513047], [5.266944, 3.947771, 9.649158], [5.267083, 1.571649, 8.914284], [-0.003478, 3.124075, 8.17941], [5.267302, 4.74615, 7.315522], [5.267358, 2.375563, 6.474409], [-0.003452, 3.934149, 5.950914], [-0.003027, 1.551269, 4.853271], [-0.003753, 7.062276, 14.070207], [1.753307, 0.764463, 14.590036], [-0.003537, 2.331036, 15.442981], [-0.003598, 0.015991, 16.295298], [1.753215, 1.558161, 17.005949], [3.510183, 3.143068, 17.817278], [-0.003548, 5.513685, 0.82262], [1.753265, 7.055855, 1.533271], [1.753204, 4.740811, 2.385587], [-0.00364, 6.307383, 3.238532], [1.753419, 0.00957, 3.758361], [-0.004206, 1.59203, 12.975297], [-0.003781, 7.066245, 11.877654], [1.753009, 0.767735, 11.354159], [1.753065, 6.254244, 10.513047], [-0.003756, 0.019223, 9.649158], [-0.003617, 5.500197, 8.914284], [1.753422, 7.052623, 8.17941], [-0.003398, 0.817602, 7.315522], [-0.003342, 6.304111, 6.474409], [1.753448, 0.005601, 5.950914], [1.753873, 5.479817, 4.853271]]}, "relaxed_by_dft_angstrom": {"symbols": ["Co", "Co", "Co", "Co", "Co", "Co", "Co", "Co", "Co", "Co", "Co", "Co", "Co", "Co", "Co", "Co", "Co", "Co", "Co", "Co", "Co", "Co", "Co", "Co", "Co", "Co", "Co", "Co", "Co", "Co", "Co", "Co", "Co", "Co", "Co", "Co", "Co", "Co", "Co", "Co", "Co", "Co", "Co", "Co", "Co", "Co", "Co", "Co", "Co", "Co", "Co", "Co", "Co", "Co", "Co", "Co", "Co", "Co", "Co", "Co", "Co", "Co", "Co", "Co", "Co", "Co", "Co", "Co", "Co", "Co", "Co", "Co", "Co", "Co", "Co", "Co", "Co", "Co", "Co", "Co", "Co", "Co", "Co", "Co", "Co", "Co", "Co", "Co"], "cell": [[7.0276, 0.0, 0.0], [0.0, 7.857096, 0.0], [-1.7569, -0.78571, 17.805987]], "positions": [[1.753403, 3.126752, 14.063715], [3.510309, 4.68473, 14.605615], [1.753304, 6.254845, 15.459917], [1.75337, 3.94184, 16.287407], [3.510266, 5.491234, 17.007361], [5.267083, -0.78548, 17.817278], [1.753201, 1.580612, 0.821207], [3.510097, 3.130007, 1.541161], [3.510163, 0.817001, 2.368651], [1.753158, 2.387116, 3.222953], [3.510063, 3.945094, 3.764853], [1.753025, 5.52484, 12.976732], [1.752983, 3.131037, 11.879602], [3.509924, 4.687573, 11.351225], [3.509956, 2.321942, 10.498071], [1.753191, 3.946679, 9.653115], [1.753283, 1.571649, 8.914284], [3.510276, 3.125167, 8.175454], [1.753511, 4.749904, 7.330497], [1.753543, 2.384273, 6.477343], [3.510484, 3.940809, 5.948966], [3.510442, 1.547006, 4.851836], [3.510303, 7.0553, 14.063715], [5.267209, 0.756182, 14.605615], [3.510204, 2.326297, 15.459917], [3.51027, 0.013292, 16.287407], [5.267166, 1.562686, 17.007361], [-0.003617, 3.143068, 17.817278], [3.510101, 5.50916, 0.821207], [5.266997, 7.058555, 1.541161], [5.267063, 4.745549, 2.368651], [3.510058, 6.315664, 3.222953], [5.266963, 0.016546, 3.764853], [3.509925, 1.596292, 12.976732], [3.509883, 7.059585, 11.879602], [5.266824, 0.759025, 11.351225], [5.266856, 6.25049, 10.498071], [3.510091, 0.018131, 9.653115], [3.510183, 5.500197, 8.914284], [5.267176, 7.053715, 8.175454], [3.510411, 0.821356, 7.330497], [3.510443, 6.312821, 6.477343], [5.267384, 0.012261, 5.948966], [5.267342, 5.475554, 4.851836], [5.267203, 3.126752, 14.063715], [-0.003491, 4.68473, 14.605615], [5.267104, 6.254845, 15.459917], [5.26717, 3.94184, 16.287407], [-0.003534, 5.491234, 17.007361], [1.753283, -0.78548, 17.817278], [5.267001, 1.580612, 0.821207], [-0.003703, 3.130007, 1.541161], [-0.003637, 0.817001, 2.368651], [5.266958, 2.387116, 3.222953], [-0.003737, 3.945094, 3.764853], [5.266825, 5.52484, 12.976732], [5.266783, 3.131037, 11.879602], [-0.003876, 4.687573, 11.351225], [-0.003844, 2.321942, 10.498071], [5.266991, 3.946679, 9.653115], [5.267083, 1.571649, 8.914284], [-0.003524, 3.125167, 8.175454], [5.267311, 4.749904, 7.330497], [5.267343, 2.384273, 6.477343], [-0.003316, 3.940809, 5.948966], [-0.003358, 1.547006, 4.851836], [-0.003497, 7.0553, 14.063715], [1.753409, 0.756182, 14.605615], [-0.003596, 2.326297, 15.459917], [-0.00353, 0.013292, 16.287407], [1.753366, 1.562686, 17.007361], [3.510183, 3.143068, 17.817278], [-0.003699, 5.50916, 0.821207], [1.753197, 7.058555, 1.541161], [1.753263, 4.745549, 2.368651], [-0.003742, 6.315664, 3.222953], [1.753163, 0.016546, 3.764853], [-0.003875, 1.596292, 12.976732], [-0.003917, 7.059585, 11.879602], [1.753024, 0.759025, 11.351225], [1.753056, 6.25049, 10.498071], [-0.003709, 0.018131, 9.653115], [-0.003617, 5.500197, 8.914284], [1.753376, 7.053715, 8.175454], [-0.003389, 0.821356, 7.330497], [-0.003357, 6.312821, 6.477343], [1.753584, 0.012261, 5.948966], [1.753542, 5.475554, 4.851836]]}}, {"cell": "Σ5(210) tilt boundary with one Tl", "site": "in place of one Co, 0.0 Å from site 3, 12 neighbours at 2.68–2.70 Å and the next at 3.50", "energy_from_the_grain_eV": -1.4, "dft_version": "0.2.0", "k_mesh": [5, 4, 2], "energy_eV": -457892.21871260233, "stress_GPa": [[-0.4174, -0.0098, 0.0214], [-0.0098, 1.2957, -0.0158], [0.0214, -0.0158, -2.4227]], "total_site_moment_bohr_magnetons": 168.83, "start_made_by": "relaxation in the learned potential PET-OMat", "start_angstrom": {"symbols": ["Co", "Co", "Co", "Co", "Co", "Co", "Co", "Co", "Co", "Co", "Co", "Co", "Co", "Co", "Co", "Co", "Co", "Co", "Co", "Co", "Co", "Co", "Co", "Co", "Co", "Co", "Co", "Co", "Co", "Co", "Co", "Co", "Co", "Co", "Co", "Co", "Co", "Co", "Co", "Co", "Co", "Co", "Co", "Co", "Co", "Co", "Co", "Co", "Co", "Co", "Co", "Co", "Co", "Co", "Co", "Co", "Co", "Co", "Co", "Co", "Co", "Co", "Co", "Co", "Co", "Co", "Co", "Co", "Co", "Co", "Co", "Co", "Co", "Co", "Co", "Co", "Co", "Tl", "Co", "Co", "Co", "Co", "Co", "Co", "Co", "Co", "Co", "Co"], "cell": [[7.0276, 0.0, 0.0], [0.0, 7.857096, 0.0], [-1.7569, -0.78571, 17.805987]], "positions": [[1.846297, 3.173476, 14.092678], [3.510198, 4.709533, 14.703662], [1.755552, 6.243448, 15.499285], [1.752161, 3.937484, 16.342279], [3.510184, 5.48537, 17.062366], [5.279017, -0.794566, 17.851627], [1.752955, 1.578472, 0.850025], [3.509179, 3.13419, 1.580393], [3.509004, 0.82674, 2.38631], [1.752872, 2.399632, 3.247768], [3.510594, 3.962557, 3.774943], [1.787923, 5.505384, 12.980889], [1.843713, 3.178154, 11.863533], [3.509202, 4.716604, 11.262408], [3.510258, 2.332981, 10.422678], [1.752702, 3.948876, 9.613204], [1.752898, 1.580929, 8.852863], [3.51043, 3.132908, 8.132935], [1.748088, 4.760137, 7.310688], [1.753018, 2.402584, 6.43043], [3.510426, 3.96648, 5.941453], [3.509278, 1.555113, 4.845624], [3.510581, 7.04585, 14.072854], [5.186496, 0.740814, 14.776104], [3.510165, 2.332346, 15.550596], [3.510103, -0.009807, 16.341133], [5.267951, 1.560117, 17.073265], [-0.003663, 3.141634, 17.866645], [3.506921, 5.511138, 0.857584], [5.266664, 7.06479, 1.565758], [5.265657, 4.760697, 2.395221], [3.510977, 6.331683, 3.250209], [5.266496, 0.032709, 3.770765], [3.508385, 1.56181, 12.97837], [3.509982, 7.057704, 11.879169], [5.191102, 0.751156, 11.183916], [5.263993, 6.245809, 10.471854], [3.51006, 0.004442, 9.607857], [3.510198, 5.506014, 8.867346], [5.283076, 7.051282, 8.153098], [3.510416, 0.829213, 7.30246], [3.510088, 6.330688, 6.45761], [5.270069, 0.024591, 5.944021], [5.268113, 5.492461, 4.85344], [5.174752, 3.173233, 14.092554], [-0.003778, 4.644192, 14.615763], [5.264742, 6.243646, 15.499785], [5.268188, 3.937551, 16.341934], [-0.003741, 5.484418, 17.030661], [1.741003, -0.794479, 17.851275], [5.266857, 1.577627, 0.859331], [-0.003138, 3.13344, 1.578399], [-0.002542, 0.826756, 2.386972], [5.26692, 2.401242, 3.252725], [-0.004138, 3.964633, 3.768991], [5.231481, 5.504737, 12.981221], [5.176529, 3.17893, 11.863326], [-0.003965, 4.651491, 11.352926], [-0.004144, 2.373559, 10.385305], [5.267586, 3.949213, 9.613269], [5.267462, 1.581026, 8.853101], [-0.003707, 3.133947, 8.134682], [5.272674, 4.759957, 7.310336], [5.2668, 2.402501, 6.428667], [-0.00286, 3.959461, 5.932218], [-0.002031, 1.553904, 4.846934], [-0.003494, 6.940711, 14.095588], [1.834172, 0.740864, 14.777465], [-0.003456, 2.373162, 15.587235], [-0.003372, 0.011631, 16.297453], [1.75266, 1.560769, 17.074523], [3.509985, 3.143646, 17.872555], [-0.0009, 5.510753, 0.858214], [1.753062, 7.059612, 1.562849], [1.754424, 4.761, 2.402012], [-0.005004, 6.333121, 3.249786], [1.753818, 0.029586, 3.770296], [-0.002924, 1.559775, 12.984069], [-0.003411, 6.948706, 11.858363], [1.828513, 0.751217, 11.182648], [1.756006, 6.245921, 10.470942], [-0.003753, 0.025185, 9.652866], [-0.003681, 5.500191, 8.906566], [1.737637, 7.051582, 8.152888], [-0.003548, 0.832158, 7.310963], [-0.003875, 6.323785, 6.465226], [1.751294, 0.024629, 5.943963], [1.752976, 5.492832, 4.85403]]}, "relaxed_by_dft_angstrom": {"symbols": ["Co", "Co", "Co", "Co", "Co", "Co", "Co", "Co", "Co", "Co", "Co", "Co", "Co", "Co", "Co", "Co", "Co", "Co", "Co", "Co", "Co", "Co", "Co", "Co", "Co", "Co", "Co", "Co", "Co", "Co", "Co", "Co", "Co", "Co", "Co", "Co", "Co", "Co", "Co", "Co", "Co", "Co", "Co", "Co", "Co", "Co", "Co", "Co", "Co", "Co", "Co", "Co", "Co", "Co", "Co", "Co", "Co", "Co", "Co", "Co", "Co", "Co", "Co", "Co", "Co", "Co", "Co", "Co", "Co", "Co", "Co", "Co", "Co", "Co", "Co", "Co", "Co", "Tl", "Co", "Co", "Co", "Co", "Co", "Co", "Co", "Co", "Co", "Co"], "cell": [[7.0276, 0.0, 0.0], [0.0, 7.857096, 0.0], [-1.7569, -0.78571, 17.805987]], "positions": [[1.85419, 3.165033, 14.097544], [3.51042, 4.71934, 14.70216], [1.748613, 6.235263, 15.495889], [1.751876, 3.933219, 16.34084], [3.510019, 5.481497, 17.05331], [5.272726, -0.794708, 17.854452], [1.753338, 1.5835, 0.853953], [3.508137, 3.135257, 1.574116], [3.509345, 0.827416, 2.393741], [1.75321, 2.401562, 3.257201], [3.509912, 3.959282, 3.770586], [1.787075, 5.500237, 12.982438], [1.851079, 3.175551, 11.861913], [3.50985, 4.729816, 11.261826], [3.509942, 2.339831, 10.414595], [1.751729, 3.94399, 9.613106], [1.756342, 1.578067, 8.855749], [3.510235, 3.133743, 8.130414], [1.7532, 4.761815, 7.308692], [1.754335, 2.404294, 6.433206], [3.509619, 3.963494, 5.935985], [3.509299, 1.549994, 4.844692], [3.510485, 7.048433, 14.076169], [5.206755, 0.733287, 14.765657], [3.510188, 2.336143, 15.555967], [3.51012, -0.012906, 16.348772], [5.265124, 1.554828, 17.071467], [-0.003659, 3.142509, 17.870312], [3.508891, 5.512617, 0.85896], [5.26673, 7.062687, 1.568336], [5.267491, 4.763317, 2.403817], [3.511487, 6.331773, 3.260572], [5.267427, 0.031505, 3.769889], [3.509918, 1.572001, 12.980545], [3.509745, 7.061613, 11.878547], [5.206812, 0.746722, 11.189132], [5.270753, 6.238701, 10.47659], [3.510182, 0.004009, 9.598945], [3.510134, 5.501503, 8.876731], [5.273698, 7.051998, 8.152005], [3.510209, 0.831504, 7.298781], [3.509684, 6.330816, 6.440237], [5.272519, 0.026463, 5.944308], [5.26924, 5.488469, 4.852987], [5.165931, 3.165225, 14.097222], [-0.003698, 4.662184, 14.63608], [5.271815, 6.235215, 15.496261], [5.268574, 3.932926, 16.340729], [-0.003449, 5.48158, 17.040321], [1.747577, -0.794726, 17.854302], [5.266773, 1.582811, 0.858003], [-0.00178, 3.135815, 1.574439], [-0.003172, 0.828122, 2.393834], [5.266703, 2.402386, 3.259157], [-0.003497, 3.957681, 3.772094], [5.233137, 5.500196, 12.982027], [5.168734, 3.17565, 11.861543], [-0.003634, 4.671321, 11.331315], [-0.003723, 2.358406, 10.413326], [5.26823, 3.944224, 9.612905], [5.264078, 1.578234, 8.855003], [-0.003654, 3.133672, 8.13459], [5.267174, 4.761694, 7.307499], [5.266635, 2.404088, 6.431626], [-0.002929, 3.963539, 5.938141], [-0.002389, 1.554203, 4.845067], [-0.003741, 6.975565, 14.096434], [1.814227, 0.733173, 14.764725], [-0.003776, 2.354917, 15.55367], [-0.003539, -0.001386, 16.327882], [1.754813, 1.554907, 17.070971], [3.510087, 3.143789, 17.874064], [-0.002411, 5.512538, 0.858274], [1.753385, 7.059485, 1.565325], [1.752803, 4.761995, 2.402612], [-0.005267, 6.33163, 3.257302], [1.752563, 0.028666, 3.768568], [-0.003965, 1.573277, 12.982747], [-0.003731, 6.984775, 11.854684], [1.813089, 0.746439, 11.189584], [1.74901, 6.238712, 10.476329], [-0.003832, 0.01508, 9.619041], [-0.003743, 5.498871, 8.894848], [1.746688, 7.052376, 8.151549], [-0.003282, 0.836721, 7.307457], [-0.002834, 6.327483, 6.456207], [1.748114, 0.027927, 5.943216], [1.75134, 5.488578, 4.852086]]}}, {"cell": "Σ5(210) tilt boundary with one Tl", "site": "in place of one Co, 0.4 Å from site 2, 12 neighbours at 2.57–3.01 Å and the next at 3.22", "energy_from_the_grain_eV": -0.995, "dft_version": "0.2.0", "k_mesh": [5, 4, 2], "energy_eV": -457891.82763229817, "stress_GPa": [[-0.4922, -0.0115, 0.0214], [-0.0115, 0.9445, -0.2862], [0.0214, -0.2862, -2.1887]], "total_site_moment_bohr_magnetons": 169.0, "start_made_by": "relaxation in the learned potential PET-OMat", "start_angstrom": {"symbols": ["Co", "Co", "Co", "Co", "Co", "Co", "Co", "Co", "Co", "Co", "Co", "Co", "Co", "Co", "Co", "Co", "Co", "Co", "Co", "Co", "Co", "Co", "Co", "Co", "Co", "Co", "Co", "Co", "Co", "Co", "Co", "Co", "Co", "Co", "Co", "Co", "Co", "Co", "Co", "Co", "Co", "Co", "Co", "Co", "Co", "Co", "Co", "Co", "Co", "Co", "Co", "Co", "Co", "Co", "Co", "Co", "Co", "Tl", "Co", "Co", "Co", "Co", "Co", "Co", "Co", "Co", "Co", "Co", "Co", "Co", "Co", "Co", "Co", "Co", "Co", "Co", "Co", "Co", "Co", "Co", "Co", "Co", "Co", "Co", "Co", "Co", "Co", "Co"], "cell": [[7.0276, 0.0, 0.0], [0.0, 7.857096, 0.0], [-1.7569, -0.78571, 17.805987]], "positions": [[1.772016, 3.155015, 14.079568], [3.50975, 4.689188, 14.767041], [1.75254, 6.281243, 15.530839], [1.743741, 3.947006, 16.329547], [3.509222, 5.509361, 17.067083], [5.269751, -0.767315, 17.855198], [1.752838, 1.596442, 0.840624], [3.510065, 3.144134, 1.550272], [3.509128, 0.841416, 2.383784], [1.753616, 2.41124, 3.238405], [3.510093, 3.973534, 3.749019], [1.977846, 5.59636, 13.10306], [1.958572, 3.006374, 11.897693], [3.508781, 4.709149, 11.236286], [3.509864, 2.263239, 10.35256], [1.784166, 3.905339, 9.617021], [1.735475, 1.547347, 8.864427], [3.511111, 3.113525, 8.132295], [1.763382, 4.730141, 7.297962], [1.74977, 2.374219, 6.447237], [3.511019, 3.923154, 5.915843], [3.509221, 1.549508, 4.844029], [3.510336, 7.123969, 14.130832], [5.311435, 0.772015, 14.636736], [3.509725, 2.320191, 15.475583], [3.509853, 0.03026, 16.33896], [5.273432, 1.573383, 17.028139], [-0.004587, 3.15172, 17.842824], [3.508961, 5.524955, 0.848923], [5.265189, 7.07983, 1.568576], [5.270147, 4.767577, 2.372923], [3.510077, 6.340822, 3.253091], [5.269508, 0.043847, 3.763944], [3.511458, 1.50023, 12.994566], [3.511425, 7.069673, 11.886056], [5.236447, 0.742051, 11.281272], [5.240623, 6.291618, 10.439966], [3.510122, -0.032546, 9.613225], [3.510593, 5.480222, 8.861109], [5.263959, 7.027793, 8.135414], [3.510399, 0.806425, 7.304568], [3.510129, 6.302084, 6.426275], [5.269652, 0.00498, 5.932059], [5.276472, 5.476703, 4.841189], [5.247905, 3.154157, 14.078661], [-0.003581, 4.708691, 14.693728], [5.267191, 6.280584, 15.531786], [5.275934, 3.946296, 16.327449], [-0.003428, 5.505124, 17.046696], [1.749548, -0.766855, 17.855052], [5.26636, 1.601082, 0.84935], [-0.004623, 3.147087, 1.554914], [-0.003282, 0.842903, 2.381502], [5.265779, 2.411929, 3.242821], [-0.004075, 3.965812, 3.765163], [5.042308, 5.59483, 13.104046], [5.062519, 3.006864, 11.896087], [-0.003253, 4.642203, 11.659913], [-0.003481, 2.227418, 10.497973], [5.237421, 3.905982, 9.617635], [5.285474, 1.547574, 8.864123], [-0.003151, 3.109634, 8.173061], [5.258005, 4.730441, 7.297777], [5.270781, 2.373615, 6.445458], [-0.002921, 3.925365, 5.94286], [-0.001979, 1.55443, 4.84195], [-0.004329, 7.016911, 14.080394], [1.707756, 0.771714, 14.634164], [-0.004095, 2.352588, 15.475069], [-0.004268, 0.024687, 16.304553], [1.746091, 1.57258, 17.025815], [3.510018, 3.149915, 17.832841], [-0.00344, 5.525886, 0.844183], [1.754185, 7.0749, 1.564933], [1.749627, 4.767917, 2.377627], [-0.004561, 6.337596, 3.236247], [1.750192, 0.041665, 3.762456], [-0.004778, 1.631154, 12.975885], [-0.003629, 7.258433, 11.90753], [1.783601, 0.741373, 11.283749], [1.78038, 6.292413, 10.440365], [-0.00296, -0.011451, 9.597965], [-0.002756, 5.489887, 8.819603], [1.757253, 7.027849, 8.134287], [-0.003176, 0.8059, 7.299099], [-0.003121, 6.298676, 6.464067], [1.752327, 0.005528, 5.931011], [1.74477, 5.476762, 4.842357]]}, "relaxed_by_dft_angstrom": {"symbols": ["Co", "Co", "Co", "Co", "Co", "Co", "Co", "Co", "Co", "Co", "Co", "Co", "Co", "Co", "Co", "Co", "Co", "Co", "Co", "Co", "Co", "Co", "Co", "Co", "Co", "Co", "Co", "Co", "Co", "Co", "Co", "Co", "Co", "Co", "Co", "Co", "Co", "Co", "Co", "Co", "Co", "Co", "Co", "Co", "Co", "Co", "Co", "Co", "Co", "Co", "Co", "Co", "Co", "Co", "Co", "Co", "Co", "Tl", "Co", "Co", "Co", "Co", "Co", "Co", "Co", "Co", "Co", "Co", "Co", "Co", "Co", "Co", "Co", "Co", "Co", "Co", "Co", "Co", "Co", "Co", "Co", "Co", "Co", "Co", "Co", "Co", "Co", "Co"], "cell": [[7.0276, 0.0, 0.0], [0.0, 7.857096, 0.0], [-1.7569, -0.78571, 17.805987]], "positions": [[1.754817, 3.16414, 14.08445], [3.510157, 4.69785, 14.754448], [1.756343, 6.286924, 15.516538], [1.746584, 3.952413, 16.331449], [3.509907, 5.509237, 17.060479], [5.268385, -0.764841, 17.854836], [1.753162, 1.600565, 0.840842], [3.509784, 3.146778, 1.54923], [3.508307, 0.842994, 2.386546], [1.754977, 2.411488, 3.244152], [3.509944, 3.969852, 3.749671], [1.993839, 5.593881, 13.084732], [2.002814, 3.020681, 11.898257], [3.509714, 4.725273, 11.239781], [3.509967, 2.242474, 10.339853], [1.773718, 3.895534, 9.614578], [1.737078, 1.531467, 8.862321], [3.510434, 3.109927, 8.121728], [1.762472, 4.73216, 7.290835], [1.752307, 2.372977, 6.451126], [3.509822, 3.931572, 5.915337], [3.508744, 1.543268, 4.840771], [3.51056, 7.132832, 14.138769], [5.313135, 0.782047, 14.633546], [3.510039, 2.333381, 15.46431], [3.510446, 0.039977, 16.342618], [5.269248, 1.575906, 17.031305], [-0.003935, 3.158787, 17.847938], [3.508859, 5.530689, 0.849188], [5.266145, 7.07965, 1.565443], [5.269088, 4.76905, 2.378954], [3.510623, 6.342616, 3.257524], [5.270393, 0.043741, 3.761949], [3.510435, 1.495035, 13.01121], [3.510171, 7.08006, 11.881366], [5.231119, 0.745159, 11.278684], [5.251531, 6.271224, 10.448673], [3.510173, -0.044426, 9.604336], [3.510214, 5.469264, 8.856112], [5.258873, 7.023091, 8.132153], [3.510447, 0.804371, 7.302538], [3.510328, 6.304204, 6.426718], [5.274441, 0.002527, 5.930448], [5.279558, 5.474718, 4.840992], [5.265842, 3.163965, 14.084146], [-0.00349, 4.710081, 14.709714], [5.263988, 6.286524, 15.516551], [5.273734, 3.952129, 16.330189], [-0.003468, 5.510349, 17.047464], [1.751877, -0.76496, 17.854698], [5.267126, 1.603084, 0.852946], [-0.003582, 3.148555, 1.55316], [-0.001922, 0.844716, 2.386116], [5.26492, 2.412712, 3.246388], [-0.003806, 3.964195, 3.761923], [5.025867, 5.592864, 13.084388], [5.016972, 3.021351, 11.897976], [-0.003608, 4.607705, 11.700482], [-0.003644, 2.232282, 10.493604], [5.246286, 3.895633, 9.614463], [5.283231, 1.531604, 8.862046], [-0.0038, 3.104173, 8.163462], [5.258255, 4.732025, 7.290189], [5.268575, 2.372629, 6.448686], [-0.00287, 3.927683, 5.940631], [-0.002025, 1.56056, 4.843242], [-0.004046, 7.028116, 14.079726], [1.707079, 0.78168, 14.63209], [-0.003442, 2.356067, 15.494778], [-0.003772, 0.024983, 16.312095], [1.751156, 1.574937, 17.029421], [3.510328, 3.151667, 17.836341], [-0.00254, 5.531097, 0.845444], [1.753984, 7.077965, 1.563169], [1.750985, 4.77084, 2.384327], [-0.004373, 6.340353, 3.24334], [1.749683, 0.040058, 3.762482], [-0.004471, 1.645019, 12.970086], [-0.004238, 7.230316, 11.89863], [1.788859, 0.744785, 11.279402], [1.768545, 6.271424, 10.448812], [-0.003779, -0.023262, 9.597917], [-0.003633, 5.477677, 8.834913], [1.761558, 7.023165, 8.132188], [-0.003658, 0.802218, 7.299555], [-0.003262, 6.2978, 6.461196], [1.74628, 0.003082, 5.931143], [1.740991, 5.475109, 4.841975]]}}, {"cell": "clean Σ5(310) tilt boundary", "dft_version": "0.2.0", "k_mesh": [5, 4, 2], "energy_eV": -492618.604804432, "stress_GPa": [[0.0488, 0.0481, -0.0132], [0.0481, 1.1617, 0.0395], [-0.0132, 0.0395, 0.5342]], "total_site_moment_bohr_magnetons": 187.54, "start_made_by": "relaxation in the learned potential PET-OMat", "start_angstrom": {"symbols": ["Co", "Co", "Co", "Co", "Co", "Co", "Co", "Co", "Co", "Co", "Co", "Co", "Co", "Co", "Co", "Co", "Co", "Co", "Co", "Co", "Co", "Co", "Co", "Co", "Co", "Co", "Co", "Co", "Co", "Co", "Co", "Co", "Co", "Co", "Co", "Co", "Co", "Co", "Co", "Co", "Co", "Co", "Co", "Co", "Co", "Co", "Co", "Co", "Co", "Co", "Co", "Co", "Co", "Co", "Co", "Co", "Co", "Co", "Co", "Co", "Co", "Co", "Co", "Co", "Co", "Co", "Co", "Co", "Co", "Co", "Co", "Co", "Co", "Co", "Co", "Co", "Co", "Co", "Co", "Co", "Co", "Co", "Co", "Co", "Co", "Co", "Co", "Co", "Co", "Co", "Co", "Co", "Co", "Co", "Co", "Co"], "cell": [[3.5138, 5.555806, 0.0], [-7.0276, 5.555806, 0.0], [0.0, 1.111161, 18.178242]], "positions": [[-2.636704, 10.810594, 14.196378], [-0.879789, 6.961, 14.578898], [-2.636742, 8.63243, 15.111154], [-4.393464, 4.709042, 15.663759], [-6.150515, 6.427801, 16.287619], [-0.879741, 8.071929, 16.793511], [-2.636578, 9.732866, 17.362056], [-4.393451, 5.840292, 17.896879], [-2.637217, 6.413641, 0.308053], [-0.88029, 8.076872, 0.842876], [-2.637127, 9.737809, 1.411421], [-0.880153, 5.826131, 1.917313], [-2.637203, 7.544891, 2.541173], [-0.880126, 9.177308, 3.093778], [-6.150879, 5.292933, 3.626034], [-0.880163, 6.999144, 4.008554], [-2.636998, 7.456499, 13.091003], [-0.879883, 9.191153, 13.092301], [-2.636728, 10.813626, 11.986656], [-0.880039, 6.962441, 11.600728], [-2.63668, 8.631593, 11.071899], [-4.393859, 4.705992, 10.527777], [-2.637061, 6.431985, 9.886999], [-0.880114, 8.075699, 9.394376], [-2.636754, 9.734039, 8.810556], [-4.393606, 5.821948, 8.317933], [-2.636809, 7.547941, 7.677155], [-0.880188, 9.178145, 7.133033], [-6.150629, 5.291491, 6.604204], [-0.88014, 6.996112, 6.218275], [-2.636985, 8.618585, 5.112631], [-4.39367, 4.797433, 5.113929], [0.877096, 5.254789, 14.196378], [-4.393589, 6.961, 14.578898], [0.877058, 3.076624, 15.111154], [-4.393464, 10.264847, 15.663759], [0.877085, 6.427801, 16.287619], [-4.393541, 8.071929, 16.793511], [0.877222, 4.177061, 17.362056], [2.634149, 5.840292, 17.896879], [-6.151017, 6.413641, 0.308053], [-4.39409, 8.076872, 0.842876], [0.876673, 4.182003, 1.411421], [-4.393953, 5.826131, 1.917313], [0.876597, 1.989085, 2.541173], [-4.393926, 9.177308, 3.093778], [0.876721, 5.292933, 3.626034], [-4.393963, 6.999144, 4.008554], [-6.150798, 7.456499, 13.091003], [-4.393683, 9.191153, 13.092301], [0.877072, 5.257821, 11.986656], [-4.393839, 6.962441, 11.600728], [0.87712, 3.075787, 11.071899], [-4.393859, 10.261798, 10.527777], [-6.150861, 6.431985, 9.886999], [-4.393914, 8.075699, 9.394376], [0.877046, 4.178233, 8.810556], [2.633994, 5.821948, 8.317933], [0.876991, 1.992135, 7.677155], [-4.393988, 9.178145, 7.133033], [0.876971, 5.291491, 6.604204], [-4.39394, 6.996112, 6.218275], [0.876815, 3.062779, 5.112631], [2.63393, 4.797433, 5.113929], [-2.636704, 5.254789, 14.196378], [2.634011, 6.961, 14.578898], [-2.636742, 3.076624, 15.111154], [-0.879664, 4.709042, 15.663759], [-2.636715, 6.427801, 16.287619], [-0.879741, 2.516124, 16.793511], [-2.636578, 4.177061, 17.362056], [-0.879651, 5.840292, 17.896879], [0.876583, 6.413641, 0.308053], [-0.88029, 2.521066, 0.842876], [-2.637127, 4.182003, 1.411421], [2.633647, 5.826131, 1.917313], [0.876597, 7.544891, 2.541173], [-0.880126, 3.621503, 3.093778], [-2.637079, 5.292933, 3.626034], [-0.880163, 1.443338, 4.008554], [0.876802, 7.456499, 13.091003], [-0.879883, 3.635347, 13.092301], [-2.636728, 5.257821, 11.986656], [2.633761, 6.962441, 11.600728], [-2.63668, 3.075787, 11.071899], [-0.880059, 4.705992, 10.527777], [0.876739, 6.431985, 9.886999], [-0.880114, 2.519893, 9.394376], [-2.636754, 4.178233, 8.810556], [-0.879806, 5.821948, 8.317933], [0.876991, 7.547941, 7.677155], [-0.880188, 3.62234, 7.133033], [-2.636829, 5.291491, 6.604204], [-0.88014, 1.440306, 6.218275], [-2.636985, 3.062779, 5.112631], [-0.87987, 4.797433, 5.113929]]}, "relaxed_by_dft_angstrom": {"symbols": ["Co", "Co", "Co", "Co", "Co", "Co", "Co", "Co", "Co", "Co", "Co", "Co", "Co", "Co", "Co", "Co", "Co", "Co", "Co", "Co", "Co", "Co", "Co", "Co", "Co", "Co", "Co", "Co", "Co", "Co", "Co", "Co", "Co", "Co", "Co", "Co", "Co", "Co", "Co", "Co", "Co", "Co", "Co", "Co", "Co", "Co", "Co", "Co", "Co", "Co", "Co", "Co", "Co", "Co", "Co", "Co", "Co", "Co", "Co", "Co", "Co", "Co", "Co", "Co", "Co", "Co", "Co", "Co", "Co", "Co", "Co", "Co", "Co", "Co", "Co", "Co", "Co", "Co", "Co", "Co", "Co", "Co", "Co", "Co", "Co", "Co", "Co", "Co", "Co", "Co", "Co", "Co", "Co", "Co", "Co", "Co"], "cell": [[3.5138, 5.555806, 0.0], [-7.0276, 5.555806, 0.0], [0.0, 1.111161, 18.178242]], "positions": [[-2.636446, 10.809522, 14.195969], [-0.879503, 6.940236, 14.581838], [-2.636291, 8.62345, 15.123669], [-4.393398, 4.700156, 15.673595], [-6.150312, 6.422511, 16.290955], [-0.879608, 8.066246, 16.784538], [-2.636683, 9.733011, 17.356532], [-4.393758, 5.841734, 17.901857], [-2.63691, 6.412199, 0.303075], [-0.880185, 8.076727, 0.8484], [-2.63726, 9.743492, 1.420394], [-0.880355, 5.831422, 1.913977], [-2.63727, 7.553777, 2.531337], [-0.880577, 9.186288, 3.081263], [-6.151165, 5.313697, 3.623094], [-0.880422, 7.000217, 4.008963], [-2.636435, 7.434305, 13.09108], [-0.879287, 9.23445, 13.08801], [-2.636367, 10.818494, 11.985196], [-0.879501, 6.948737, 11.59576], [-2.636293, 8.628003, 11.05985], [-4.393476, 4.69969, 10.51775], [-2.636699, 6.430099, 9.886192], [-0.87992, 8.073597, 9.393431], [-2.636948, 9.736141, 8.811501], [-4.393969, 5.823833, 8.31874], [-2.637192, 7.554242, 7.687182], [-0.880575, 9.181736, 7.145081], [-6.151167, 5.305195, 6.609172], [-0.8805, 6.991244, 6.219736], [-2.637581, 8.575288, 5.116922], [-4.394232, 4.819628, 5.113852], [0.877354, 5.253716, 14.195969], [-4.393303, 6.940236, 14.581838], [0.877509, 3.067644, 15.123669], [-4.393398, 10.255962, 15.673595], [0.877288, 6.422511, 16.290955], [-4.393408, 8.066246, 16.784538], [0.877117, 4.177205, 17.356532], [2.633842, 5.841734, 17.901857], [-6.15071, 6.412199, 0.303075], [-4.393985, 8.076727, 0.8484], [0.87654, 4.187686, 1.420394], [-4.394155, 5.831422, 1.913977], [0.87653, 1.997971, 2.531337], [-4.394377, 9.186288, 3.081263], [0.876435, 5.313697, 3.623094], [-4.394222, 7.000217, 4.008963], [-6.150235, 7.434305, 13.09108], [-4.393087, 9.23445, 13.08801], [0.877433, 5.262688, 11.985196], [-4.393301, 6.948737, 11.59576], [0.877507, 3.072197, 11.05985], [-4.393476, 10.255496, 10.51775], [-6.150499, 6.430099, 9.886192], [-4.39372, 8.073597, 9.393431], [0.876852, 4.180335, 8.811501], [2.633631, 5.823833, 8.31874], [0.876608, 1.998436, 7.687182], [-4.394375, 9.181736, 7.145081], [0.876433, 5.305195, 6.609172], [-4.3943, 6.991244, 6.219736], [0.876219, 3.019482, 5.116922], [2.633368, 4.819628, 5.113852], [-2.636446, 5.253716, 14.195969], [2.634297, 6.940236, 14.581838], [-2.636291, 3.067644, 15.123669], [-0.879598, 4.700156, 15.673595], [-2.636512, 6.422511, 16.290955], [-0.879608, 2.51044, 16.784538], [-2.636683, 4.177205, 17.356532], [-0.879958, 5.841734, 17.901857], [0.87689, 6.412199, 0.303075], [-0.880185, 2.520921, 0.8484], [-2.63726, 4.187686, 1.420394], [2.633445, 5.831422, 1.913977], [0.87653, 7.553777, 2.531337], [-0.880577, 3.630482, 3.081263], [-2.637365, 5.313697, 3.623094], [-0.880422, 1.444411, 4.008963], [0.877365, 7.434305, 13.09108], [-0.879287, 3.678644, 13.08801], [-2.636367, 5.262688, 11.985196], [2.634299, 6.948737, 11.59576], [-2.636293, 3.072197, 11.05985], [-0.879676, 4.69969, 10.51775], [0.877101, 6.430099, 9.886192], [-0.87992, 2.517791, 9.393431], [-2.636948, 4.180335, 8.811501], [-0.880169, 5.823833, 8.31874], [0.876608, 7.554242, 7.687182], [-0.880575, 3.62593, 7.145081], [-2.637367, 5.305195, 6.609172], [-0.8805, 1.435438, 6.219736], [-2.637581, 3.019482, 5.116922], [-0.880432, 4.819628, 5.113852]]}}, {"cell": "Σ5(310) tilt boundary with one Tl", "site": "in place of one Co, 0.1 Å from site 2, 14 neighbours at 2.66–2.85 Å and the next at 3.52", "energy_from_the_grain_eV": -1.479, "dft_version": "0.2.0", "k_mesh": [5, 4, 2], "energy_eV": -498944.5138130415, "stress_GPa": [[-1.741, 0.0699, -0.0232], [0.0699, -0.8459, -0.0051], [-0.0232, -0.0051, -1.2721]], "total_site_moment_bohr_magnetons": 184.82, "start_made_by": "relaxation in the learned potential PET-OMat", "start_angstrom": {"symbols": ["Co", "Co", "Co", "Co", "Co", "Co", "Co", "Co", "Co", "Co", "Co", "Co", "Co", "Co", "Co", "Co", "Co", "Co", "Co", "Co", "Co", "Co", "Co", "Co", "Co", "Co", "Co", "Co", "Co", "Co", "Co", "Co", "Co", "Co", "Co", "Co", "Co", "Co", "Co", "Co", "Co", "Co", "Co", "Co", "Co", "Co", "Co", "Co", "Co", "Co", "Co", "Co", "Co", "Co", "Co", "Co", "Co", "Co", "Co", "Co", "Co", "Co", "Co", "Co", "Co", "Co", "Co", "Co", "Co", "Co", "Co", "Co", "Co", "Co", "Co", "Co", "Co", "Co", "Co", "Co", "Co", "Tl", "Co", "Co", "Co", "Co", "Co", "Co", "Co", "Co", "Co", "Co", "Co", "Co", "Co", "Co"], "cell": [[3.5138, 5.555806, 0.0], [-7.0276, 5.555806, 0.0], [0.0, 1.111161, 18.178242]], "positions": [[-2.612305, 10.784466, 14.209587], [-0.901693, 6.913801, 14.608202], [-2.629006, 8.609039, 15.155462], [-4.41643, 4.699756, 15.743925], [-6.142076, 6.417425, 16.328065], [-0.881825, 8.056185, 16.812655], [-2.636267, 9.725527, 17.402626], [-4.396364, 5.843602, 17.94288], [-2.635485, 6.410972, 0.340143], [-0.879375, 8.076561, 0.873507], [-2.636967, 9.750084, 1.444482], [-0.877494, 5.837938, 1.934104], [-2.636213, 7.565023, 2.548149], [-0.878722, 9.195449, 3.092668], [-6.151214, 5.325835, 3.63537], [-0.877994, 7.011222, 4.010803], [-2.651668, 7.451963, 13.095399], [-0.874998, 9.199073, 13.092723], [-2.61224, 10.793155, 11.983115], [-0.90112, 6.92485, 11.577921], [-2.628611, 8.614442, 11.036965], [-4.416428, 4.700542, 10.459265], [-2.643292, 6.431744, 9.845692], [-0.882477, 8.066091, 9.374873], [-2.635346, 9.732819, 8.775063], [-4.395817, 5.827715, 8.286186], [-2.634299, 7.558433, 7.656292], [-0.877643, 9.184899, 7.127901], [-6.152635, 5.315658, 6.59148], [-0.871506, 6.999297, 6.210317], [-2.636524, 8.584553, 5.113071], [-4.39343, 4.831023, 5.111976], [0.970844, 5.285622, 14.235919], [-4.392274, 6.956306, 14.638952], [0.93455, 3.067223, 15.189903], [-4.355461, 10.258683, 15.72722], [0.879427, 6.420836, 16.330261], [-4.392163, 8.066239, 16.827106], [0.883048, 4.181073, 17.387364], [2.638606, 5.849396, 17.931991], [-6.15303, 6.417519, 0.32692], [-4.394101, 8.082235, 0.876535], [0.878099, 4.194167, 1.440394], [-4.394975, 5.838807, 1.93473], [0.875979, 2.008201, 2.546087], [-4.394072, 9.195233, 3.093366], [0.876378, 5.325006, 3.632419], [-4.393655, 7.011783, 4.011403], [-6.107768, 7.358047, 13.094604], [-4.399864, 9.224552, 13.092238], [0.969206, 5.294031, 11.955711], [-4.391731, 6.966069, 11.546274], [0.932569, 3.073168, 11.002056], [-4.354884, 10.258878, 10.475666], [-6.141888, 6.426766, 9.859411], [-4.391155, 8.07647, 9.359713], [0.883047, 4.187884, 8.790771], [2.638834, 5.833736, 8.299046], [0.87358, 2.00787, 7.674738], [-4.394314, 9.18997, 7.126539], [0.878118, 5.314945, 6.597005], [-4.398315, 7.003564, 6.211322], [0.877159, 3.028338, 5.113321], [2.631873, 4.832288, 5.110431], [-2.748774, 5.301682, 14.228335], [2.658465, 6.898214, 14.645048], [-2.698871, 3.052834, 15.180494], [-0.888969, 4.745349, 15.756623], [-2.643771, 6.421307, 16.340855], [-0.876395, 2.519991, 16.794726], [-2.640815, 4.175214, 17.390869], [-0.879484, 5.839645, 17.932626], [0.880775, 6.415081, 0.326746], [-0.878744, 2.522513, 0.866544], [-2.635854, 4.191728, 1.442387], [2.634177, 5.837631, 1.93312], [0.878574, 7.562997, 2.544826], [-0.879156, 3.63935, 3.089833], [-2.63568, 5.325488, 3.633953], [-0.879917, 1.456528, 4.012137], [0.844458, 7.370756, 13.095139], [-0.884295, 3.809876, 13.094907], [-2.745298, 5.310902, 11.96207], [2.657685, 6.908334, 11.540208], [-2.696334, 3.059241, 11.011645], [-0.888713, 4.745363, 10.447252], [0.878755, 6.430351, 9.857918], [-0.876742, 2.529934, 9.392604], [-2.640525, 4.183236, 8.786408], [-0.879775, 5.824665, 8.295994], [0.880925, 7.561566, 7.675354], [-0.878925, 3.631813, 7.136088], [-2.635788, 5.314528, 6.591623], [-0.880145, 1.445893, 6.213289], [-2.636027, 3.029026, 5.112549], [-0.878057, 4.82773, 5.113045]]}, "relaxed_by_dft_angstrom": {"symbols": ["Co", "Co", "Co", "Co", "Co", "Co", "Co", "Co", "Co", "Co", "Co", "Co", "Co", "Co", "Co", "Co", "Co", "Co", "Co", "Co", "Co", "Co", "Co", "Co", "Co", "Co", "Co", "Co", "Co", "Co", "Co", "Co", "Co", "Co", "Co", "Co", "Co", "Co", "Co", "Co", "Co", "Co", "Co", "Co", "Co", "Co", "Co", "Co", "Co", "Co", "Co", "Co", "Co", "Co", "Co", "Co", "Co", "Co", "Co", "Co", "Co", "Co", "Co", "Co", "Co", "Co", "Co", "Co", "Co", "Co", "Co", "Co", "Co", "Co", "Co", "Co", "Co", "Co", "Co", "Co", "Co", "Tl", "Co", "Co", "Co", "Co", "Co", "Co", "Co", "Co", "Co", "Co", "Co", "Co", "Co", "Co"], "cell": [[3.5138, 5.555806, 0.0], [-7.0276, 5.555806, 0.0], [0.0, 1.111161, 18.178242]], "positions": [[-2.605044, 10.791495, 14.215227], [-0.90849, 6.929235, 14.611274], [-2.630089, 8.616275, 15.152444], [-4.413841, 4.695637, 15.736748], [-6.138552, 6.419988, 16.329701], [-0.886469, 8.055831, 16.819422], [-2.633785, 9.727916, 17.404512], [-4.394173, 5.844635, 17.940892], [-2.634887, 6.410858, 0.338605], [-0.878359, 8.077346, 0.876075], [-2.637035, 9.751054, 1.445577], [-0.877478, 5.836397, 1.932988], [-2.635613, 7.563851, 2.550449], [-0.880524, 9.195476, 3.096216], [-6.151959, 5.325984, 3.63494], [-0.878241, 7.011117, 4.010846], [-2.665321, 7.453297, 13.09583], [-0.897545, 9.210539, 13.091957], [-2.604468, 10.798271, 11.975098], [-0.908363, 6.934709, 11.578007], [-2.628935, 8.618735, 11.039907], [-4.414454, 4.693463, 10.462467], [-2.643312, 6.42678, 9.85123], [-0.886141, 8.063642, 9.367363], [-2.632763, 9.732633, 8.771455], [-4.393325, 5.82903, 8.286841], [-2.632303, 7.55439, 7.655788], [-0.87619, 9.187404, 7.123788], [-6.152807, 5.314391, 6.594344], [-0.869669, 7.00241, 6.211228], [-2.636145, 8.58616, 5.111319], [-4.39415, 4.837739, 5.110846], [0.973992, 5.274705, 14.235606], [-4.388516, 6.97339, 14.645848], [0.933554, 3.072672, 15.184467], [-4.355496, 10.262954, 15.72211], [0.876829, 6.418013, 16.320956], [-4.386143, 8.072207, 16.837992], [0.884723, 4.183516, 17.38801], [2.639041, 5.851316, 17.927503], [-6.15198, 6.419053, 0.327632], [-4.393855, 8.083407, 0.879403], [0.878029, 4.192849, 1.440308], [-4.394448, 5.83862, 1.935441], [0.875759, 2.008231, 2.549487], [-4.393198, 9.19574, 3.096618], [0.877653, 5.321918, 3.630134], [-4.393141, 7.013885, 4.011409], [-6.083113, 7.349054, 13.094556], [-4.37088, 9.2501, 13.09194], [0.97246, 5.279809, 11.953765], [-4.387948, 6.980412, 11.541495], [0.932823, 3.074652, 11.005379], [-4.353707, 10.259705, 10.478949], [-6.138315, 6.426367, 9.857328], [-4.386564, 8.079303, 9.348866], [0.882883, 4.187346, 8.790027], [2.638027, 5.833869, 8.303515], [0.872452, 2.006451, 7.673319], [-4.396075, 9.190443, 7.12427], [0.87793, 5.310074, 6.601146], [-4.398764, 7.006283, 6.212652], [0.875203, 3.028394, 5.113895], [2.631079, 4.835092, 5.111097], [-2.75461, 5.294995, 14.225725], [2.658777, 6.918054, 14.63611], [-2.694664, 3.054903, 15.175625], [-0.889453, 4.741295, 15.739914], [-2.644606, 6.418579, 16.334607], [-0.876992, 2.518957, 16.807315], [-2.643347, 4.175504, 17.390948], [-0.881248, 5.838706, 17.931115], [0.879097, 6.412665, 0.323368], [-0.879219, 2.523631, 0.86742], [-2.636183, 4.190525, 1.443357], [2.633523, 5.838012, 1.931727], [0.878391, 7.56263, 2.5475], [-0.878996, 3.638848, 3.094483], [-2.635071, 5.322987, 3.632057], [-0.881303, 1.45604, 4.012537], [0.826138, 7.346915, 13.095292], [-0.886608, 3.750227, 13.095204], [-2.753272, 5.301522, 11.96297], [2.658465, 6.921734, 11.551757], [-2.695183, 3.056894, 11.013888], [-0.891081, 4.739015, 10.459078], [0.874609, 6.423229, 9.866215], [-0.878103, 2.524837, 9.381128], [-2.643534, 4.181829, 8.78529], [-0.88192, 5.821924, 8.296016], [0.878607, 7.557411, 7.679634], [-0.88118, 3.632024, 7.134974], [-2.634462, 5.312482, 6.591486], [-0.884039, 1.446891, 6.215042], [-2.635737, 3.030836, 5.112506], [-0.875701, 4.832192, 5.112702]]}}, {"cell": "clean Σ5(100) twist boundary", "dft_version": "0.2.0", "k_mesh": [4, 4, 2], "energy_eV": -513145.8008726877, "stress_GPa": [[2.1205, -0.0032, 0.052], [-0.0032, 2.1253, -0.1039], [0.052, -0.1039, 0.7762]], "total_site_moment_bohr_magnetons": 195.7, "start_made_by": "relaxation in the learned potential PET-OMat", "start_angstrom": {"symbols": ["Co", "Co", "Co", "Co", "Co", "Co", "Co", "Co", "Co", "Co", "Co", "Co", "Co", "Co", "Co", "Co", "Co", "Co", "Co", "Co", "Co", "Co", "Co", "Co", "Co", "Co", "Co", "Co", "Co", "Co", "Co", "Co", "Co", "Co", "Co", "Co", "Co", "Co", "Co", "Co", "Co", "Co", "Co", "Co", "Co", "Co", "Co", "Co", "Co", "Co", "Co", "Co", "Co", "Co", "Co", "Co", "Co", "Co", "Co", "Co", "Co", "Co", "Co", "Co", "Co", "Co", "Co", "Co", "Co", "Co", "Co", "Co", "Co", "Co", "Co", "Co", "Co", "Co", "Co", "Co", "Co", "Co", "Co", "Co", "Co", "Co", "Co", "Co", "Co", "Co", "Co", "Co", "Co", "Co", "Co", "Co", "Co", "Co", "Co", "Co"], "cell": [[7.453895, -2.484632, 0.0], [2.484632, 7.453895, 0.0], [0.041411, -0.082821, 18.012229]], "positions": [[7.555285, 2.411191, 14.566749], [2.457577, 2.412761, 14.564645], [2.53662, 4.83325, 14.547994], [4.999454, 2.428413, 14.39701], [7.508661, -0.006897, 14.579157], [8.761604, 3.664341, 16.238944], [3.777966, 3.635213, 16.248772], [6.243269, 1.19243, 16.242713], [1.264661, 1.160509, 16.253542], [1.291151, 3.660859, 16.351185], [2.486001, 7.464932, 0.010518], [7.440442, 0.000803, 0.009139], [7.444361, 2.511895, 0.010707], [2.500426, 2.479785, 0.010321], [2.503322, 4.995065, 0.011922], [1.223394, 1.243916, 1.786878], [1.245772, 3.738006, 1.681547], [8.720062, 3.747938, 1.788441], [3.739682, 3.717143, 1.787354], [6.204811, 1.275381, 1.787699], [2.422438, 2.496818, 3.469056], [2.486878, 4.914631, 3.468794], [2.488417, 7.46432, 3.637353], [7.458682, 0.075435, 3.467399], [7.521989, 2.493816, 3.467871], [2.769241, 5.7717, 12.472725], [7.165768, -0.792041, 12.474829], [6.664953, 2.788164, 12.49148], [8.703415, 1.23207, 12.642464], [3.291428, 2.215989, 12.460317], [6.980185, 1.015601, 10.80053], [1.482067, 2.015431, 10.790702], [8.460918, 2.968712, 10.796761], [2.963584, 3.974241, 10.785932], [7.464391, -2.47404, 10.688289], [8.698516, 1.25148, 9.016727], [3.215246, 2.239615, 9.018106], [2.741839, 5.705359, 9.016538], [7.203685, -0.715155, 9.016925], [6.733015, 2.747258, 9.015323], [2.964139, 3.974005, 7.240367], [4.972838, 2.495453, 7.345698], [6.980726, 1.01503, 7.238804], [1.48323, 2.018467, 7.239891], [8.462793, 2.970995, 7.239546], [7.170519, -0.787765, 5.558189], [6.658802, 2.782363, 5.558451], [8.699477, 1.253781, 5.389892], [3.285895, 2.209428, 5.559846], [2.773953, 5.778308, 5.559375], [2.586021, -0.073441, 14.566749], [7.426841, 4.897393, 14.564645], [5.021252, -0.136013, 14.547994], [2.514822, 7.397676, 14.39701], [5.024029, 4.962367, 14.579157], [3.792341, 1.17971, 16.238944], [6.262598, -1.33405, 16.248772], [3.758637, 6.161694, 16.242713], [6.233924, 3.645141, 16.253542], [6.260415, 6.145491, 16.351185], [4.970633, 2.495669, 0.010518], [4.95581, 4.970066, 0.009139], [2.475097, 0.027263, 0.010707], [7.469689, 4.964416, 0.010321], [4.987954, 0.025801, 0.011922], [6.192657, 3.728548, 1.786878], [6.215035, 6.222638, 1.681547], [3.750799, 1.263307, 1.788441], [6.224313, -1.25212, 1.787354], [3.720179, 6.244645, 1.787699], [7.391701, 4.98145, 3.469056], [4.97151, -0.054632, 3.468794], [4.973049, 2.495057, 3.637353], [4.97405, 5.044698, 3.467399], [2.552725, 0.009185, 3.467871], [5.253872, 0.802436, 12.472725], [4.681136, 4.177223, 12.474829], [1.69569, 0.303532, 12.49148], [3.734152, -1.252562, 12.642464], [8.260691, 4.700621, 12.460317], [4.495553, 5.984865, 10.80053], [6.451331, 4.500063, 10.790702], [3.491655, 0.48408, 10.796761], [5.448216, -0.995022, 10.785932], [4.979759, 2.495223, 10.688289], [3.729253, -1.233151, 9.016727], [8.184509, 4.724247, 9.018106], [5.226471, 0.736095, 9.016538], [4.719053, 4.254109, 9.016925], [1.763752, 0.262626, 9.015323], [5.448771, -0.995259, 7.240367], [7.45747, -2.473811, 7.345698], [4.496095, 5.984294, 7.238804], [6.452494, 4.503098, 7.239891], [3.49353, 0.486364, 7.239546], [4.685887, 4.181498, 5.558189], [1.689539, 0.297731, 5.558451], [3.730213, -1.230851, 5.389892], [8.255159, 4.69406, 5.559846], [5.258585, 0.809045, 5.559375]]}, "relaxed_by_dft_angstrom": {"symbols": ["Co", "Co", "Co", "Co", "Co", "Co", "Co", "Co", "Co", "Co", "Co", "Co", "Co", "Co", "Co", "Co", "Co", "Co", "Co", "Co", "Co", "Co", "Co", "Co", "Co", "Co", "Co", "Co", "Co", "Co", "Co", "Co", "Co", "Co", "Co", "Co", "Co", "Co", "Co", "Co", "Co", "Co", "Co", "Co", "Co", "Co", "Co", "Co", "Co", "Co", "Co", "Co", "Co", "Co", "Co", "Co", "Co", "Co", "Co", "Co", "Co", "Co", "Co", "Co", "Co", "Co", "Co", "Co", "Co", "Co", "Co", "Co", "Co", "Co", "Co", "Co", "Co", "Co", "Co", "Co", "Co", "Co", "Co", "Co", "Co", "Co", "Co", "Co", "Co", "Co", "Co", "Co", "Co", "Co", "Co", "Co", "Co", "Co", "Co", "Co"], "cell": [[7.453895, -2.484632, 0.0], [2.484632, 7.453895, 0.0], [0.041411, -0.082821, 18.012229]], "positions": [[7.574829, 2.418711, 14.557733], [2.432145, 2.408647, 14.555177], [2.541164, 4.8124, 14.54188], [4.997622, 2.438359, 14.390403], [7.501468, 0.018266, 14.568661], [8.760157, 3.667073, 16.238679], [3.775393, 3.638, 16.252567], [6.242209, 1.196888, 16.241998], [1.262055, 1.164891, 16.256473], [1.288668, 3.663792, 16.35432], [2.48478, 7.466717, 0.010639], [7.432556, 0.006865, 0.010212], [7.447611, 2.520779, 0.010316], [2.496038, 2.474037, 0.010935], [2.510206, 4.99364, 0.011153], [1.222444, 1.245851, 1.785334], [1.245297, 3.739597, 1.678866], [8.720533, 3.748169, 1.787261], [3.738557, 3.717602, 1.785328], [6.205424, 1.27712, 1.787202], [2.399749, 2.491655, 3.476951], [2.492056, 4.89271, 3.477289], [2.486952, 7.46588, 3.64385], [7.45224, 0.099365, 3.477366], [7.544876, 2.500732, 3.477572], [2.786984, 5.782823, 12.481741], [7.147217, -0.809918, 12.484297], [6.650999, 2.804309, 12.497594], [8.710272, 1.224636, 12.649071], [3.307243, 2.195138, 12.470813], [6.981502, 1.012804, 10.800795], [1.482753, 2.0117, 10.786907], [8.463848, 2.965188, 10.797476], [2.965526, 3.969527, 10.783001], [7.465246, -2.477787, 10.685154], [8.699212, 1.249433, 9.016606], [3.215365, 2.22967, 9.017033], [2.750897, 5.702629, 9.016929], [7.196454, -0.715217, 9.016311], [6.736006, 2.75362, 9.016092], [2.965117, 3.972084, 7.241911], [4.973826, 2.494118, 7.348379], [6.981194, 1.015268, 7.239984], [1.482923, 2.017292, 7.241917], [8.464552, 2.970443, 7.240043], [7.152775, -0.802818, 5.550295], [6.644372, 2.799658, 5.549956], [8.699845, 1.251672, 5.383395], [3.301175, 2.189917, 5.549879], [2.793218, 5.792469, 5.549673], [2.605566, -0.06592, 14.557733], [7.401409, 4.893279, 14.555177], [5.025795, -0.156864, 14.54188], [2.51299, 7.407622, 14.390403], [5.016837, 4.987529, 14.568661], [3.790894, 1.182442, 16.238679], [6.260024, -1.331263, 16.252567], [3.757577, 6.166151, 16.241998], [6.231318, 3.649522, 16.256473], [6.257931, 6.148423, 16.35432], [4.969412, 2.497453, 0.010639], [4.947925, 4.976129, 0.010212], [2.478348, 0.036147, 0.010316], [7.465301, 4.958669, 0.010935], [4.994838, 0.024376, 0.011153], [6.191707, 3.730483, 1.785334], [6.21456, 6.224229, 1.678866], [3.751269, 1.263538, 1.787261], [6.223189, -1.251661, 1.785328], [3.720792, 6.246383, 1.787202], [7.369012, 4.976286, 3.476951], [4.976688, -0.076554, 3.477289], [4.971583, 2.496616, 3.64385], [4.967609, 5.068629, 3.477366], [2.575613, 0.016101, 3.477572], [5.271616, 0.813559, 12.481741], [4.662586, 4.159346, 12.484297], [1.681735, 0.319677, 12.497594], [3.741009, -1.259995, 12.649071], [8.276506, 4.679769, 12.470813], [4.49687, 5.982068, 10.800795], [6.452016, 4.496331, 10.786907], [3.494584, 0.480557, 10.797476], [5.450158, -0.999736, 10.783001], [4.980614, 2.491477, 10.685154], [3.729948, -1.235199, 9.016606], [8.184628, 4.714302, 9.017033], [5.235528, 0.733366, 9.016929], [4.711823, 4.254047, 9.016311], [1.766742, 0.268989, 9.016092], [5.449749, -0.99718, 7.241911], [7.458458, -2.475146, 7.348379], [4.496562, 5.984532, 7.239984], [6.452186, 4.501924, 7.241917], [3.495288, 0.485811, 7.240043], [4.668143, 4.166445, 5.550295], [1.675108, 0.315026, 5.549956], [3.730581, -1.232959, 5.383395], [8.270438, 4.674549, 5.549879], [5.27785, 0.823206, 5.549673]]}}, {"cell": "Σ5(100) twist boundary with one Tl", "site": "in place of one Co, with the grains slid, 12 neighbours at 2.64–2.71 Å and the next at 3.40", "energy_from_the_grain_eV": -1.04, "dft_version": "0.2.0", "k_mesh": [4, 4, 2], "energy_eV": -519471.2662181108, "stress_GPa": [[0.4387, -0.0026, 0.0424], [-0.0026, 0.4434, -0.0905], [0.0424, -0.0905, -1.1252]], "total_site_moment_bohr_magnetons": 192.81, "start_made_by": "relaxation in the learned potential PET-OMat", "start_angstrom": {"symbols": ["Co", "Co", "Co", "Co", "Co", "Co", "Co", "Co", "Co", "Co", "Co", "Co", "Co", "Co", "Co", "Co", "Co", "Co", "Co", "Co", "Co", "Co", "Co", "Co", "Co", "Co", "Co", "Co", "Co", "Co", "Co", "Co", "Co", "Co", "Co", "Co", "Co", "Co", "Co", "Co", "Co", "Co", "Co", "Co", "Co", "Co", "Tl", "Co", "Co", "Co", "Co", "Co", "Co", "Co", "Co", "Co", "Co", "Co", "Co", "Co", "Co", "Co", "Co", "Co", "Co", "Co", "Co", "Co", "Co", "Co", "Co", "Co", "Co", "Co", "Co", "Co", "Co", "Co", "Co", "Co", "Co", "Co", "Co", "Co", "Co", "Co", "Co", "Co", "Co", "Co", "Co", "Co", "Co", "Co", "Co", "Co", "Co", "Co", "Co", "Co"], "cell": [[7.453895, -2.484632, 0.0], [2.484632, 7.453895, 0.0], [0.041411, -0.082821, 18.012229]], "positions": [[7.691551, 1.921931, 14.559775], [2.761207, 1.846456, 14.543825], [2.767487, 4.397137, 14.398384], [5.272472, 1.993043, 14.578487], [7.796256, -0.545567, 14.564503], [8.992305, 3.14043, 16.245943], [4.005616, 3.183226, 16.243181], [6.480333, 0.669547, 16.251212], [1.537892, 0.683805, 16.343276], [1.552572, 3.173195, 16.237276], [2.717763, 6.967126, -0.015949], [7.691377, -0.463284, -0.013176], [7.71797, 1.995437, 0.002153], [2.74643, 2.001227, -0.011998], [2.740154, 4.482239, -0.007839], [1.49224, 0.758379, 1.668712], [1.506871, 3.237309, 1.755715], [8.971811, 3.222916, 1.754758], [3.951208, 3.262286, 1.753427], [6.441672, 0.734418, 1.754232], [2.687238, 1.950022, 3.474246], [2.740379, 4.463331, 3.60463], [2.759327, 7.013567, 3.471631], [7.741654, -0.488213, 3.475124], [7.731653, 1.960543, 3.392832], [2.461416, 6.182952, 12.499823], [6.896591, -0.2012, 12.519558], [6.453624, 3.240829, 12.65898], [8.516902, 1.72047, 12.481216], [3.038088, 2.775497, 12.500525], [6.703431, 1.523973, 10.811599], [1.254125, 2.470732, 10.829596], [8.183317, 3.48127, 10.807548], [2.748267, 4.484832, 10.721599], [7.234655, -1.96637, 10.832868], [8.451551, 1.740723, 9.057205], [2.993698, 2.715102, 9.052715], [2.492524, 6.251085, 9.054349], [6.982405, -0.226217, 9.052004], [6.467098, 3.252678, 9.04454], [2.740407, 4.487192, 7.373076], [4.680463, 2.990296, 7.354959], [6.722931, 1.460956, 7.354767], [1.291602, 2.474423, 7.273763], [8.253016, 3.501122, 7.354646], [6.912652, -0.129574, 5.564088], [6.450908, 3.264828, 5.348905], [8.636146, 1.607424, 5.503529], [3.120767, 2.763549, 5.561389], [2.392885, 6.209636, 5.564809], [2.724993, -0.563627, 14.561206], [7.730214, 4.32807, 14.541845], [5.252312, -0.572822, 14.397986], [2.786962, 6.959688, 14.580315], [5.315095, 4.422162, 14.562236], [4.027804, 0.657199, 16.244277], [6.485611, -1.787441, 16.242072], [3.997669, 5.633811, 16.249872], [6.507046, 3.168457, 16.353187], [6.523293, 5.653232, 16.23806], [5.205429, 1.99373, 0.001089], [5.202706, 4.50286, 0.003671], [2.744979, -0.492208, -0.014659], [7.712536, 4.490199, 0.004854], [5.224644, -0.486787, -0.007667], [6.46191, 3.242978, 1.700218], [6.480655, 5.753074, 1.755164], [3.971775, 0.742502, 1.756601], [6.466904, -1.710842, 1.754673], [3.961628, 5.733691, 1.754579], [7.727101, 4.484977, 3.390805], [5.225391, -0.505164, 3.604815], [5.173521, 1.996613, 3.389141], [5.207439, 4.550297, 3.390286], [2.712754, -0.454974, 3.477608], [4.949923, 1.213446, 12.498091], [4.412178, 4.764364, 12.518185], [1.483956, 0.756688, 12.667706], [3.547651, -0.767883, 12.482354], [8.002147, 5.259351, 12.498609], [4.221358, 6.494923, 10.825822], [6.225614, 4.957071, 10.814925], [3.212297, 0.999594, 10.822103], [5.23262, -0.484381, 10.721447], [4.748851, 3.005674, 10.818493], [3.460867, -0.738072, 9.055326], [7.967856, 5.220399, 9.054159], [4.972014, 1.261466, 9.056005], [4.476628, 4.748735, 9.05268], [1.497944, 0.767933, 9.054074], [5.225317, -0.481234, 7.374939], [7.236785, -1.929235, 7.275143], [4.186976, 6.502527, 7.274044], [6.210791, 5.033027, 7.354002], [3.211923, 0.967033, 7.272641], [4.277833, 4.871726, 5.498209], [1.47984, 0.780546, 5.388038], [3.517155, -0.843214, 5.568944], [8.118762, 5.397806, 5.498648], [4.851673, 1.091229, 5.501752]]}, "relaxed_by_dft_angstrom": {"symbols": ["Co", "Co", "Co", "Co", "Co", "Co", "Co", "Co", "Co", "Co", "Co", "Co", "Co", "Co", "Co", "Co", "Co", "Co", "Co", "Co", "Co", "Co", "Co", "Co", "Co", "Co", "Co", "Co", "Co", "Co", "Co", "Co", "Co", "Co", "Co", "Co", "Co", "Co", "Co", "Co", "Co", "Co", "Co", "Co", "Co", "Co", "Tl", "Co", "Co", "Co", "Co", "Co", "Co", "Co", "Co", "Co", "Co", "Co", "Co", "Co", "Co", "Co", "Co", "Co", "Co", "Co", "Co", "Co", "Co", "Co", "Co", "Co", "Co", "Co", "Co", "Co", "Co", "Co", "Co", "Co", "Co", "Co", "Co", "Co", "Co", "Co", "Co", "Co", "Co", "Co", "Co", "Co", "Co", "Co", "Co", "Co", "Co", "Co", "Co", "Co"], "cell": [[7.453895, -2.484632, 0.0], [2.484632, 7.453895, 0.0], [0.041411, -0.082821, 18.012229]], "positions": [[7.651205, 1.918725, 14.561672], [2.786555, 1.84416, 14.550878], [2.762001, 4.425523, 14.394573], [5.262178, 2.010788, 14.5765], [7.816991, -0.55653, 14.568612], [8.989585, 3.147272, 16.246237], [4.005107, 3.190819, 16.240793], [6.477032, 0.676219, 16.251418], [1.534747, 0.688094, 16.339971], [1.552185, 3.178281, 16.23525], [2.71243, 6.975507, -0.013297], [7.698842, -0.457301, -0.012714], [7.7084, 1.986016, 0.001174], [2.75246, 2.013275, -0.011449], [2.730543, 4.492982, -0.006423], [1.490092, 0.764248, 1.666557], [1.509789, 3.24234, 1.755263], [8.969117, 3.228444, 1.752505], [3.951042, 3.271725, 1.752232], [6.437454, 0.741416, 1.752256], [2.717563, 1.948539, 3.470559], [2.735802, 4.489659, 3.610083], [2.744703, 7.034339, 3.473141], [7.761124, -0.492542, 3.470765], [7.68993, 1.967123, 3.385454], [2.431811, 6.151213, 12.500549], [6.907672, -0.178531, 12.512529], [6.472681, 3.218616, 12.665499], [8.525323, 1.700316, 12.485725], [3.039174, 2.799719, 12.495528], [6.703402, 1.517624, 10.80973], [1.260132, 2.467958, 10.827551], [8.18534, 3.471975, 10.805775], [2.748308, 4.479923, 10.719484], [7.235225, -1.970571, 10.830786], [8.453672, 1.728797, 9.058674], [3.001173, 2.718735, 9.059518], [2.483132, 6.243515, 9.05891], [6.990474, -0.230739, 9.058407], [6.467722, 3.236564, 9.052869], [2.741061, 4.4808, 7.374077], [4.693028, 2.983945, 7.338451], [6.72369, 1.46391, 7.339459], [1.287494, 2.468205, 7.278259], [8.244578, 3.493197, 7.338927], [6.923065, -0.127909, 5.570074], [6.46943, 3.241575, 5.351632], [8.619707, 1.607591, 5.517519], [3.100012, 2.784637, 5.567773], [2.384959, 6.178935, 5.568912], [2.683629, -0.567311, 14.561162], [7.754109, 4.326578, 14.551149], [5.246606, -0.544249, 14.394589], [2.775768, 6.978103, 14.576239], [5.334716, 4.411108, 14.568555], [4.022909, 0.662815, 16.244451], [6.487095, -1.778625, 16.239622], [3.992633, 5.64279, 16.249647], [6.503921, 3.172726, 16.350976], [6.521539, 5.660462, 16.236595], [5.195223, 2.003325, 0.000188], [5.2111, 4.513572, 0.000629], [2.735991, -0.496946, -0.012353], [7.723106, 4.501129, 0.001975], [5.214878, -0.476023, -0.006398], [6.459112, 3.249061, 1.675767], [6.480321, 5.759362, 1.752537], [3.968021, 0.746184, 1.756018], [6.467019, -1.699671, 1.754826], [3.95529, 5.741597, 1.755707], [7.739778, 4.477628, 3.384011], [5.219939, -0.479317, 3.609769], [5.176937, 2.021915, 3.389134], [5.233702, 4.529512, 3.387734], [2.674651, -0.464123, 3.472802], [4.918652, 1.181745, 12.499889], [4.422299, 4.788315, 12.511962], [1.503269, 0.733726, 12.671542], [3.55612, -0.787103, 12.486404], [8.006316, 5.284594, 12.495227], [4.221826, 6.486223, 10.820819], [6.232279, 4.951724, 10.81659], [3.216523, 0.990241, 10.816837], [5.232688, -0.489456, 10.719638], [4.751391, 3.00156, 10.819758], [3.465584, -0.74858, 9.060133], [7.977198, 5.221912, 9.057939], [4.960018, 1.255212, 9.05709], [4.487684, 4.745598, 9.056001], [1.498548, 0.751942, 9.048964], [5.225933, -0.488472, 7.373834], [7.239203, -1.943078, 7.278065], [4.19706, 6.495313, 7.276594], [6.214604, 5.014768, 7.338297], [3.212112, 0.965833, 7.276706], [4.316277, 4.867949, 5.521522], [1.492928, 0.760535, 5.379433], [3.528914, -0.846384, 5.565784], [8.100866, 5.392763, 5.517136], [4.838807, 1.088305, 5.52087]]}}], "run_times": ["r²SCAN equation of state in the DFT code (1 atoms): 20 s on 16 vCPUs (Intel Xeon).", "vibrations with the learned potential PET-OMat (108 atoms): 93 s on 16 vCPUs (AMD EPYC).", "search for sites, and vibrations, with the learned potential PET-OMat, 4 runs (88 to 108 atoms): 70 to 200 s each on 16 vCPUs (Intel Xeon).", "r²SCAN relaxation, 2 runs (108 atoms): 507 to 1,172 s each on 16 vCPUs (AMD EPYC).", "search for the boundary's structure with the learned potential PET-OMat, 3 runs (88 to 100 atoms): 51 to 63 s each on 16 vCPUs (AMD EPYC).", "r²SCAN relaxation, 7 runs (88 to 100 atoms): 666 to 3,825 s each on 60 vCPUs (AMD EPYC, Intel Xeon)."]}